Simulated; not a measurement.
{"material": "NiGe on InAlP₂(110)", "family": "semiconductors under one contact", "design": {"semiconductor": "InAlP2", "face": "(110)", "contact": "NiGe"}, "name": "NiGe on InAlP₂(110)", "semiconductor": "InAlP2", "semiconductor_face": "(110)", "contact": "NiGe", "contact_structure": "MnP type", "contact_space_group": "Pnma", "spin": "none, so any magnetic order is left out", "terminating_element": null, "segregated_element": null, "method": "Periodic cells of alternating semiconductor and contact, each with two interfaces and its own orientation of the contact, which takes the strain. The learned potential PET-MAD chose each cell's endings and arrangement. Our DFT code then relaxed all but the semiconductor's middle in r²SCAN (PAW, 480 eV). A barrier joins r²SCAN's Fermi level to the bulk's HSE06 band edges through the electrostatic potential in that middle, with spin–orbit coupling in the valence edge. It and the interface energy are means of the cell's two interfaces. The interface energy is against the bulk semiconductor and the strained contact, whose strain energy is the learned potential's, at the chemical potentials given, and against the pure element for any added atoms. A relaxation has settled once its forces are under 0.12 eV/Å and the next step promises under 0.03 eV, or once they are under 0.35 eV/Å and two steps have gained under 0.03 eV.", "check_against_measurements": {"summary": "The calculated electron barriers were compared with 84 published values, for cleanly laid metals and a few silicides on 16 semiconductors, and their difference between two semiconductors under one contact was 0.42 eV off (root mean square), or 0.38 eV without two partly finished cases. Diamond, SiC, GaN and ZnO were then set aside, as their barriers had been 0.6 to 1.2 eV off in separate checks of changing the contact, and on the other eleven it was 0.30 eV off, against 0.58 eV for predicting none, with barriers that were 0.16 eV too low on average, and nearly 0.4 eV on ZnS, ZnTe and CdTe. The difference between two contacts on one III–V crystal was worse than predicting none, and so was that between two nitrides or other such compounds on Si or Ge. On Ge, counting a later comparison, six of the seven contacts that were calculated under 0.35 eV measure 0.49 to 0.60. The ordered alloys, InAs, GaSb, AlSb, AlP, BP, BAs, BeTe, CdSe, the polar faces of CdS, compound contacts on any of these but Si and Ge, hole barriers, interface energies and the effect of changing the face are unchecked.", "properties": {"electron barrier": {"bar": "missed, with an error in a change of 0.42 eV, against a bar of 0.40 and 1.50 for predicting no change, once two partly finished cases are counted", "least_change_taken_as_resolved": "0.45 eV"}}, "failed": {"a barrier's change between two contacts on one III–V crystal": "an error in a change of 0.22 eV, against a bar of 0.40 and 0.17 for predicting no change", "a barrier's change between two nitrides or other such compounds on Si or Ge": "an error in a change of 0.36 eV, against a bar of 0.40 and 0.26 for predicting no change"}}, "notes": ["every interface is clean and at 0 K; the search lets the outer 3 to 4 Å of each crystal mix, which for a reactive metal can take up most or all of the contact, as that may be only 11 Å thick", "the search is short and can miss the lowest arrangement, and the barriers have no image lowering or band bending", "the k-mesh is shifted to leave out the zone's centre, so states at a band's very edge aren't sampled; a negative barrier means that the Fermi level lies in the band, and its size is rough", "VASP supplied the band edges' small steps from the k-mesh to the true extrema, and the spin–orbit shift", "InAlP₂ is an ordered crystal, which stands for the alloy with equal parts"], "electron_barrier_eV": 0.97, "hole_barrier_eV": 1.26, "hse06_band_gap_eV": 2.23, "interface_energy_J_per_m2": 1.08, "values_are": "means over the cells", "cells_without_a_result": 0, "barrier_standard_error_eV": 0.07, "barrier_standard_error_is": "from the 0.14 eV by which such a contact's cells usually scatter", "chemical_potentials_against_the_elements_eV": {"In": -0.73, "Al": -0.73, "P": -0.37, "Ni": -0.26, "Ge": -0.26}, "cells": [{"contact_face": "(100)", "contact_strains_percent": [-1.9, -3.1], "area_angstrom2": 114.2, "formula": "Al35Ge48In35Ni61P72", "electron_barrier_eV": 1.01, "hole_barrier_eV": 1.22, "interface_energy_J_per_m2": 1.08, "k_mesh": [6, 2, 1], "largest_force_eV_per_angstrom": 0.045, "relaxation_settled": true, "thickest_mixed_layer_angstrom": 0.4, "contact_atoms": 109, "contact_atoms_over_3.6_angstrom_from_the_semiconductors": 62, "structure_from_the_learned_potential": {"lattice_angstrom": [[0.0, 5.692, 0.0], [-20.059, 0.0, 0.0], [-6.017, -2.132, 40.327]], "species": ["Ni", "Ni", "Ni", "Ni", "Ni", "Ni", "Ni", "Ni", "Ni", "Ni", "Ni", "Ni", "Ge", "Ge", "Ge", "Ge", "Ge", "Ge", "Ge", "Ge", "Ge", "Ge", "Ge", "Ge", "Ni", "Ni", "Ni", "Ni", "Ni", "Ni", "Ni", "Ni", "Ni", "Ni", "Ni", "Ni", "Al", "Al", "Al", "P", "P", "P", "P", "P", "Ni", "Al", "Al", "In", "In", "In", "P", "P", "P", "In", "In", "P", "P", "P", "P", "Al", "P", "P", "P", "Al", "Al", "Al", "Al", "In", "In", "In", "In", "In", "P", "P", "P", "P", "P", "Al", "P", "Al", "P", "Al", "P", "Al", "P", "Al", "P", "In", "In", "In", "In", "In", "P", "P", "P", "P", "P", "Al", "P", "Al", "P", "Al", "P", "Al", "P", "Al", "P", "In", "In", "In", "In", "In", "P", "P", "P", "P", "P", "Al", "P", "Al", "P", "Al", "P", "Al", "P", "Al", "P", "In", "In", "In", "In", "In", "P", "P", "P", "P", "P", "Al", "P", "Al", "P", "Al", "P", "Al", "P", "Al", "P", "P", "P", "P", "P", "P", "In", "In", "In", "In", "In", "Al", "P", "Al", "Al", "P", "Al", "P", "Al", "P", "P", "P", "P", "In", "In", "P", "P", "P", "In", "In", "In", "P", "P", "Ni", "Ni", "Ni", "Ni", "Ni", "Ni", "Ni", "Ni", "Ni", "Ni", "Ni", "Ni", "Ge", "Ge", "Ge", "Ge", "Ge", "Ge", "Ge", "Ge", "Ge", "Ge", "Ge", "Ge", "Ni", "Ni", "Ni", "Ni", "Ni", "Ni", "Ni", "Ni", "Ni", "Ni", "Ni", "Ni", "Ge", "Ge", "Ge", "Ge", "Ge", "Ge", "Ge", "Ge", "Ge", "Ge", "Ge", "Ge", "Ni", "Ni", "Ni", "Ni", "Ni", "Ni", "Ni", "Ni", "Ni", "Ni", "Ni", "Ni", "Ge", "Ge", "Ge", "Ge", "Ge", "Ge", "Ge", "Ge", "Ge", "Ge", "Ge", "Ge"], "cartesian_positions_angstrom": [[-14.885, 5.723, -18.383], [-5.018, 5.728, -18.303], [-18.278, 5.718, -18.324], [-1.572, 5.744, -18.299], [-8.291, 5.716, -18.189], [-11.571, 5.69, -18.202], [-16.558, 3.589, -18.278], [-3.334, 3.589, -18.213], [-13.183, 3.598, -18.216], [-6.668, 3.6, -18.167], [-19.943, 3.561, -18.188], [-9.978, 3.593, -18.078], [-16.594, 1.348, -17.405], [-3.274, 1.341, -17.339], [-13.278, 1.342, -17.337], [-9.938, 1.33, -17.19], [-6.618, 1.377, -17.223], [-19.921, 1.292, -17.25], [-1.581, 4.182, -16.551], [-18.225, 4.185, -16.532], [-14.898, 4.271, -16.539], [-8.295, 4.201, -16.4], [-5.012, 4.255, -16.444], [-11.655, 4.214, -16.299], [-15.074, 0.784, -15.753], [-4.812, 0.814, -15.699], [-11.696, 0.977, -15.608], [-1.606, 0.691, -15.625], [-3.32, 2.9, -15.605], [-13.414, 2.817, -15.592], [-16.504, 2.869, -15.631], [-18.122, 0.656, -15.598], [-8.211, 0.89, -15.487], [-9.928, 2.831, -15.464], [-19.922, 2.838, -15.52], [-6.568, 2.859, -15.42], [-19.916, 5.136, -14.427], [-3.083, 5.084, -14.401], [-16.442, 5.048, -14.396], [-1.663, 2.362, -14.313], [-18.119, 2.335, -14.306], [-6.302, 0.987, -14.147], [-9.957, 1.016, -14.133], [-13.678, 1.152, -14.169], [-5.326, 4.652, -14.033], [-7.856, 4.79, -13.978], [-11.922, 5.186, -13.871], [-6.026, 2.74, -12.246], [-14.099, 2.755, -12.195], [-10.051, 2.567, -12.093], [-4.006, 4.499, -12.155], [-16.019, 4.454, -12.088], [-20.039, 4.617, -12.024], [-1.951, 2.998, -11.89], [-18.088, 3.005, -11.874], [-12.011, 4.162, -11.827], [-8.112, 4.142, -11.784], [-6.016, 1.295, -10.111], [-14.02, 1.292, -10.078], [-4.04, 5.71, -10.088], [-2.022, 1.323, -10.016], [-18.011, 1.328, -10.008], [-10.035, 1.18, -9.98], [-16.0, 5.711, -10.058], [-20.041, 5.797, -10.004], [-8.009, 5.647, -9.966], [-12.047, 5.633, -9.954], [-5.999, 2.816, -8.061], [-14.053, 2.82, -8.044], [-10.023, 2.829, -8.041], [-2.019, 2.878, -7.996], [-18.037, 2.88, -7.991], [-4.019, 4.42, -8.06], [-16.032, 4.416, -8.047], [0.002, 4.421, -8.043], [-8.001, 4.364, -7.983], [-12.047, 4.356, -7.975], [-16.047, 0.0, -6.018], [-18.053, 1.294, -6.018], [-12.035, 0.0, -6.018], [-14.041, 1.294, -6.018], [-8.024, 0.0, -6.018], [-10.03, 1.294, -6.018], [-4.012, 0.0, -6.018], [-6.018, 1.294, -6.018], [-20.059, 0.0, -6.018], [-2.006, 1.294, -6.018], [-18.053, 2.846, -4.012], [-14.041, 2.846, -4.012], [-10.03, 2.846, -4.012], [-6.018, 2.846, -4.012], [-2.006, 2.846, -4.012], [-16.047, 4.398, -4.012], [-12.035, 4.398, -4.012], [-8.024, 4.398, -4.012], [-4.012, 4.398, -4.012], [-20.059, 4.398, -4.012], [-16.047, 0.0, -2.006], [-18.053, 1.294, -2.006], [-12.035, 0.0, -2.006], [-14.041, 1.294, -2.006], [-8.024, 0.0, -2.006], [-10.03, 1.294, -2.006], [-4.012, 0.0, -2.006], [-6.018, 1.294, -2.006], [-20.059, 0.0, -2.006], [-2.006, 1.294, -2.006], [-18.053, 2.846, 0.0], [-14.041, 2.846, 0.0], [-10.03, 2.846, 0.0], [-6.018, 2.846, 0.0], [-2.006, 2.846, 0.0], [-16.047, 4.398, 0.0], [-12.035, 4.398, 0.0], [-8.024, 4.398, 0.0], [-4.012, 4.398, 0.0], [-20.059, 4.398, 0.0], [-16.047, 0.0, 2.006], [-18.053, 1.294, 2.006], [-12.035, 0.0, 2.006], [-14.041, 1.294, 2.006], [-8.024, 0.0, 2.006], [-10.03, 1.294, 2.006], [-4.012, 0.0, 2.006], [-6.018, 1.294, 2.006], [-20.059, 0.0, 2.006], [-2.006, 1.294, 2.006], [-18.053, 2.846, 4.012], [-14.041, 2.846, 4.012], [-10.03, 2.846, 4.012], [-6.018, 2.846, 4.012], [-2.006, 2.846, 4.012], [-16.047, 4.398, 4.012], [-12.035, 4.398, 4.012], [-8.024, 4.398, 4.012], [-4.012, 4.398, 4.012], [-20.059, 4.398, 4.012], [-16.047, 0.0, 6.018], [-18.053, 1.294, 6.018], [-12.035, 0.0, 6.018], [-14.041, 1.294, 6.018], [-8.024, 0.0, 6.018], [-10.03, 1.294, 6.018], [-4.012, 0.0, 6.018], [-6.018, 1.294, 6.018], [-20.059, 0.0, 6.018], [-2.006, 1.294, 6.018], [-8.047, 4.38, 7.995], [-3.99, 4.424, 8.044], [-12.061, 4.381, 8.011], [-16.051, 4.394, 8.021], [-20.051, 4.395, 8.058], [-6.001, 2.879, 7.995], [-14.059, 2.861, 7.999], [-10.056, 2.855, 8.019], [-18.052, 2.864, 8.012], [-2.005, 2.839, 8.052], [-8.112, 5.712, 9.97], [-6.074, 1.251, 9.92], [-12.115, 5.637, 10.017], [-4.022, 5.722, 10.104], [-10.138, 1.273, 9.988], [-16.022, 5.655, 10.028], [-14.066, 1.293, 9.976], [-19.958, 5.674, 10.079], [-1.918, 1.242, 10.04], [-17.984, 1.299, 10.004], [-4.012, 4.056, 11.826], [-8.455, 4.309, 11.901], [-6.262, 2.754, 11.996], [-1.756, 2.528, 12.234], [-12.229, 4.767, 12.287], [-15.938, 4.819, 12.301], [-19.661, 4.87, 12.353], [-10.632, 2.082, 12.337], [-14.094, 1.976, 12.403], [-17.81, 1.941, 12.441], [-4.133, 0.525, 12.785], [-7.828, 0.613, 12.834], [-10.29, 4.436, 13.285], [-14.086, 4.332, 13.551], [-17.748, 4.322, 13.553], [-12.279, 0.682, 13.812], [-15.912, 0.702, 13.794], [-0.981, 4.301, 13.942], [-7.721, 4.433, 14.052], [-5.958, 0.788, 14.026], [-19.543, 0.692, 13.925], [-4.175, 4.424, 14.056], [-2.464, 0.787, 14.125], [-9.402, 0.846, 14.242], [-15.924, 2.989, 14.588], [-19.335, 2.911, 14.781], [-5.944, 3.045, 14.896], [-12.492, 2.934, 14.778], [-2.593, 2.972, 14.986], [-9.327, 3.025, 15.016], [-14.184, 5.842, 15.363], [-17.636, 5.834, 15.372], [-10.969, 5.636, 15.623], [-4.244, 5.955, 15.729], [-7.639, 5.953, 15.766], [-0.893, 5.819, 15.709], [-17.569, 3.589, 16.345], [-14.285, 3.586, 16.349], [-4.279, 3.648, 16.599], [-15.92, 1.444, 16.4], [-7.606, 3.646, 16.615], [-0.838, 3.587, 16.585], [-11.043, 3.544, 16.646], [-12.622, 1.418, 16.575], [-19.194, 1.432, 16.586], [-5.938, 1.527, 16.698], [-9.404, 1.442, 16.764], [-2.533, 1.463, 16.755], [-19.161, 4.857, 17.593], [-2.532, 4.85, 17.704], [-5.942, 4.909, 17.715], [-9.35, 4.844, 17.734], [-12.734, 4.87, 17.635], [-15.924, 4.907, 17.468], [-17.51, 2.092, 18.167], [-0.79, 2.031, 18.304], [-4.252, 2.077, 18.335], [-7.648, 2.076, 18.334], [-11.067, 2.004, 18.379], [-14.338, 2.1, 18.162], [-17.475, 4.292, 19.272], [-0.788, 4.285, 19.289], [-4.246, 4.308, 19.32], [-7.628, 4.308, 19.351], [-11.059, 4.275, 19.344], [-14.406, 4.291, 19.314], [-19.13, 0.746, 19.296], [-2.535, 0.784, 19.361], [-5.95, 0.789, 19.4], [-9.315, 0.771, 19.404], [-12.791, 0.737, 19.353], [-15.918, 0.73, 19.263], [-19.16, 2.988, 20.342], [-2.53, 3.029, 20.339], [-5.931, 3.008, 20.397], [-9.328, 3.025, 20.406], [-12.739, 2.983, 20.388], [-15.95, 2.912, 20.427], [-17.543, 5.835, 21.022], [-0.804, 5.907, 20.951], [-4.231, 5.884, 21.007], [-7.624, 5.89, 21.053], [-11.045, 5.886, 21.012], [-14.365, 5.85, 21.075]]}, "structure_relaxed_in_r2scan": {"lattice_angstrom": [[0.0, 5.692, 0.0], [-20.059, 0.0, 0.0], [-6.015, -2.13, 40.297]], "species": ["Ni", "Ni", "Ni", "Ni", "Ni", "Ni", "Ni", "Ni", "Ni", "Ni", "Ni", "Ni", "Ge", "Ge", "Ge", "Ge", "Ge", "Ge", "Ge", "Ge", "Ge", "Ge", "Ge", "Ge", "Ni", "Ni", "Ni", "Ni", "Ni", "Ni", "Ni", "Ni", "Ni", "Ni", "Ni", "Ni", "Al", "Al", "Al", "P", "P", "P", "P", "P", "Ni", "Al", "Al", "In", "In", "In", "P", "P", "P", "In", "In", "P", "P", "P", "P", "Al", "P", "P", "P", "Al", "Al", "Al", "Al", "In", "In", "In", "In", "In", "P", "P", "P", "P", "P", "Al", "P", "Al", "P", "Al", "P", "Al", "P", "Al", "P", "In", "In", "In", "In", "In", "P", "P", "P", "P", "P", "Al", "P", "Al", "P", "Al", "P", "Al", "P", "Al", "P", "In", "In", "In", "In", "In", "P", "P", "P", "P", "P", "Al", "P", "Al", "P", "Al", "P", "Al", "P", "Al", "P", "In", "In", "In", "In", "In", "P", "P", "P", "P", "P", "Al", "P", "Al", "P", "Al", "P", "Al", "P", "Al", "P", "P", "P", "P", "P", "P", "In", "In", "In", "In", "In", "Al", "P", "Al", "Al", "P", "Al", "P", "Al", "P", "P", "P", "P", "In", "In", "P", "P", "P", "In", "In", "In", "P", "P", "Ni", "Ni", "Ni", "Ni", "Ni", "Ni", "Ni", "Ni", "Ni", "Ni", "Ni", "Ni", "Ge", "Ge", "Ge", "Ge", "Ge", "Ge", "Ge", "Ge", "Ge", "Ge", "Ge", "Ge", "Ni", "Ni", "Ni", "Ni", "Ni", "Ni", "Ni", "Ni", "Ni", "Ni", "Ni", "Ni", "Ge", "Ge", "Ge", "Ge", "Ge", "Ge", "Ge", "Ge", "Ge", "Ge", "Ge", "Ge", "Ni", "Ni", "Ni", "Ni", "Ni", "Ni", "Ni", "Ni", "Ni", "Ni", "Ni", "Ni", "Ge", "Ge", "Ge", "Ge", "Ge", "Ge", "Ge", "Ge", "Ge", "Ge", "Ge", "Ge"], "cartesian_positions_angstrom": [[-14.896, 5.719, -18.367], [-5.021, 5.716, -18.286], [-18.292, 5.71, -18.287], [-1.572, 5.729, -18.264], [-8.306, 5.708, -18.187], [-11.594, 5.691, -18.206], [-16.565, 3.596, -18.265], [-3.331, 3.594, -18.198], [-13.186, 3.594, -18.204], [-6.675, 3.592, -18.142], [-19.954, 3.57, -18.172], [-10.005, 3.584, -18.049], [-16.606, 1.358, -17.405], [-3.271, 1.354, -17.338], [-13.314, 1.347, -17.326], [-9.956, 1.322, -17.184], [-6.606, 1.364, -17.192], [-19.93, 1.301, -17.248], [-1.575, 4.172, -16.502], [-18.249, 4.176, -16.491], [-14.91, 4.28, -16.529], [-8.303, 4.184, -16.39], [-5.01, 4.249, -16.428], [-11.692, 4.23, -16.297], [-15.109, 0.79, -15.732], [-4.781, 0.811, -15.693], [-11.724, 0.974, -15.643], [-1.622, 0.686, -15.643], [-3.295, 2.907, -15.587], [-13.424, 2.823, -15.597], [-16.535, 2.874, -15.638], [-18.112, 0.651, -15.614], [-8.243, 0.909, -15.502], [-9.987, 2.846, -15.489], [-19.928, 2.816, -15.504], [-6.582, 2.86, -15.422], [-19.917, 5.161, -14.43], [-3.097, 5.103, -14.397], [-16.462, 5.033, -14.39], [-1.675, 2.301, -14.289], [-18.12, 2.289, -14.293], [-6.309, 1.01, -14.168], [-9.994, 1.072, -14.143], [-13.689, 1.163, -14.177], [-5.336, 4.654, -14.037], [-7.838, 4.827, -14.0], [-11.928, 5.215, -13.888], [-6.015, 2.75, -12.257], [-14.108, 2.744, -12.192], [-10.056, 2.588, -12.075], [-3.979, 4.508, -12.161], [-16.04, 4.433, -12.085], [-20.043, 4.589, -12.031], [-1.957, 2.973, -11.872], [-18.096, 2.974, -11.857], [-12.028, 4.172, -11.858], [-8.112, 4.165, -11.813], [-6.016, 1.31, -10.11], [-14.024, 1.287, -10.077], [-4.034, 5.713, -10.092], [-2.018, 1.313, -10.001], [-18.02, 1.307, -9.998], [-10.04, 1.192, -9.98], [-16.01, 5.7, -10.06], [-20.048, 5.774, -10.006], [-8.009, 5.66, -9.984], [-12.049, 5.632, -9.974], [-5.996, 2.822, -8.058], [-14.055, 2.816, -8.048], [-10.022, 2.836, -8.04], [-2.018, 2.874, -8.002], [-18.04, 2.869, -8.0], [-4.02, 4.421, -8.058], [-16.035, 4.407, -8.042], [0.002, 4.409, -8.035], [-8.002, 4.372, -7.993], [-12.049, 4.357, -7.983], [-16.047, 0.0, -6.018], [-18.053, 1.294, -6.018], [-12.035, 0.0, -6.018], [-14.041, 1.294, -6.018], [-8.024, 0.0, -6.018], [-10.03, 1.294, -6.018], [-4.012, 0.0, -6.018], [-6.018, 1.294, -6.018], [-20.059, 0.0, -6.018], [-2.006, 1.294, -6.018], [-18.053, 2.846, -4.012], [-14.041, 2.846, -4.012], [-10.03, 2.846, -4.012], [-6.018, 2.846, -4.012], [-2.006, 2.846, -4.012], [-16.047, 4.398, -4.012], [-12.035, 4.398, -4.012], [-8.024, 4.398, -4.012], [-4.012, 4.398, -4.012], [-20.059, 4.398, -4.012], [-16.047, 0.0, -2.006], [-18.053, 1.294, -2.006], [-12.035, 0.0, -2.006], [-14.041, 1.294, -2.006], [-8.024, 0.0, -2.006], [-10.03, 1.294, -2.006], [-4.012, 0.0, -2.006], [-6.018, 1.294, -2.006], [-20.059, 0.0, -2.006], [-2.006, 1.294, -2.006], [-18.053, 2.846, 0.0], [-14.041, 2.846, 0.0], [-10.03, 2.846, 0.0], [-6.018, 2.846, 0.0], [-2.006, 2.846, 0.0], [-16.047, 4.398, 0.0], [-12.035, 4.398, 0.0], [-8.024, 4.398, 0.0], [-4.012, 4.398, 0.0], [-20.059, 4.398, 0.0], [-16.047, 0.0, 2.006], [-18.053, 1.294, 2.006], [-12.035, 0.0, 2.006], [-14.041, 1.294, 2.006], [-8.024, 0.0, 2.006], [-10.03, 1.294, 2.006], [-4.012, 0.0, 2.006], [-6.018, 1.294, 2.006], [-20.059, 0.0, 2.006], [-2.006, 1.294, 2.006], [-18.053, 2.846, 4.012], [-14.041, 2.846, 4.012], [-10.03, 2.846, 4.012], [-6.018, 2.846, 4.012], [-2.006, 2.846, 4.012], [-16.047, 4.398, 4.012], [-12.035, 4.398, 4.012], [-8.024, 4.398, 4.012], [-4.012, 4.398, 4.012], [-20.059, 4.398, 4.012], [-16.047, 0.0, 6.018], [-18.053, 1.294, 6.018], [-12.035, 0.0, 6.018], [-14.041, 1.294, 6.018], [-8.024, 0.0, 6.018], [-10.03, 1.294, 6.018], [-4.012, 0.0, 6.018], [-6.018, 1.294, 6.018], [-20.059, 0.0, 6.018], [-2.006, 1.294, 6.018], [-8.051, 4.363, 7.981], [-3.975, 4.402, 8.018], [-12.054, 4.38, 8.016], [-16.042, 4.4, 8.025], [-20.042, 4.398, 8.056], [-5.997, 2.876, 7.995], [-14.055, 2.86, 8.006], [-10.062, 2.837, 8.033], [-18.039, 2.866, 8.018], [-1.98, 2.829, 8.056], [-8.097, 5.696, 9.941], [-6.057, 1.227, 9.9], [-12.114, 5.642, 10.028], [-4.007, 5.702, 10.046], [-10.129, 1.26, 10.017], [-16.019, 5.682, 10.03], [-14.057, 1.301, 9.988], [-19.946, 5.695, 10.072], [-1.915, 1.252, 10.063], [-17.978, 1.316, 10.016], [-4.032, 4.092, 11.808], [-8.395, 4.322, 11.906], [-6.228, 2.72, 11.977], [-1.808, 2.554, 12.252], [-12.224, 4.775, 12.313], [-15.944, 4.866, 12.336], [-19.668, 4.909, 12.363], [-10.645, 2.096, 12.359], [-14.078, 1.957, 12.429], [-17.834, 1.945, 12.466], [-4.136, 0.555, 12.796], [-7.811, 0.628, 12.838], [-10.248, 4.465, 13.274], [-14.091, 4.336, 13.566], [-17.744, 4.338, 13.572], [-12.264, 0.692, 13.827], [-15.913, 0.721, 13.834], [-0.964, 4.309, 13.957], [-7.712, 4.443, 14.061], [-5.967, 0.801, 14.038], [-19.557, 0.7, 13.954], [-4.212, 4.44, 14.063], [-2.479, 0.795, 14.148], [-9.386, 0.852, 14.235], [-15.927, 2.991, 14.547], [-19.339, 2.917, 14.752], [-5.948, 3.058, 14.91], [-12.483, 2.938, 14.748], [-2.614, 2.99, 14.982], [-9.33, 3.032, 15.016], [-14.168, 5.836, 15.366], [-17.647, 5.837, 15.377], [-10.96, 5.642, 15.615], [-4.252, 5.974, 15.731], [-7.639, 5.966, 15.774], [-0.904, 5.829, 15.724], [-17.548, 3.585, 16.331], [-14.297, 3.576, 16.316], [-4.287, 3.656, 16.604], [-15.911, 1.439, 16.39], [-7.607, 3.649, 16.618], [-0.848, 3.594, 16.573], [-11.041, 3.541, 16.626], [-12.615, 1.42, 16.546], [-19.202, 1.446, 16.565], [-5.945, 1.548, 16.72], [-9.417, 1.449, 16.76], [-2.542, 1.486, 16.757], [-19.154, 4.853, 17.58], [-2.542, 4.863, 17.692], [-5.949, 4.916, 17.714], [-9.358, 4.85, 17.718], [-12.748, 4.858, 17.636], [-15.91, 4.896, 17.471], [-17.514, 2.076, 18.149], [-0.787, 2.038, 18.294], [-4.251, 2.085, 18.35], [-7.666, 2.079, 18.342], [-11.081, 2.011, 18.375], [-14.319, 2.088, 18.143], [-17.475, 4.29, 19.26], [-0.788, 4.294, 19.274], [-4.242, 4.324, 19.308], [-7.646, 4.319, 19.34], [-11.074, 4.279, 19.348], [-14.41, 4.285, 19.33], [-19.132, 0.744, 19.288], [-2.521, 0.791, 19.35], [-5.957, 0.797, 19.39], [-9.343, 0.771, 19.389], [-12.796, 0.732, 19.367], [-15.911, 0.733, 19.25], [-19.176, 2.991, 20.32], [-2.536, 3.046, 20.328], [-5.935, 3.029, 20.38], [-9.33, 3.033, 20.396], [-12.732, 2.976, 20.384], [-15.961, 2.905, 20.411], [-17.545, 5.837, 20.998], [-0.807, 5.908, 20.944], [-4.236, 5.899, 20.988], [-7.63, 5.896, 21.036], [-11.046, 5.885, 21.02], [-14.375, 5.85, 21.081]]}}, {"contact_face": "(100)", "contact_strains_percent": [-0.0, -5.0], "area_angstrom2": 114.2, "formula": "Al40Ge60In35Ni73P77", "electron_barrier_eV": 0.91, "hole_barrier_eV": 1.32, "interface_energy_J_per_m2": 1.07, "k_mesh": [4, 2, 1], "largest_force_eV_per_angstrom": 0.101, "relaxation_settled": true, "thickest_mixed_layer_angstrom": 0.2, "contact_atoms": 133, "contact_atoms_over_3.6_angstrom_from_the_semiconductors": 86, "structure_from_the_learned_potential": {"lattice_angstrom": [[-8.024, 5.692, 0.0], [-4.012, -11.384, 0.0], [2.327, -5.268, 45.123]], "species": ["Ni", "Ni", "Ni", "Ni", "Ni", "Ni", "Ni", "Ni", "Ni", "Ni", "Ni", "Ni", "Ge", "Ge", "Ge", "Ge", "Ge", "Ge", "Ge", "Ge", "Ge", "Ge", "Ge", "Ge", "Ni", "Ni", "Ni", "Ni", "Ni", "Ni", "Ni", "Ni", "Ni", "Ni", "Ni", "Ni", "P", "P", "P", "P", "P", "Al", "Al", "Al", "P", "Al", "Al", "In", "In", "In", "In", "P", "P", "In", "P", "P", "P", "P", "P", "P", "P", "Al", "Al", "P", "Al", "Al", "Al", "In", "In", "In", "In", "In", "P", "P", "P", "P", "P", "Al", "P", "Al", "P", "Al", "P", "Al", "P", "Al", "P", "In", "In", "In", "In", "In", "P", "P", "P", "P", "P", "Al", "P", "Al", "P", "Al", "P", "Al", "P", "Al", "P", "In", "In", "In", "In", "In", "P", "P", "P", "P", "P", "Al", "P", "Al", "P", "Al", "P", "Al", "P", "Al", "P", "In", "In", "In", "In", "In", "P", "P", "P", "P", "P", "Al", "P", "Al", "P", "Al", "P", "Al", "P", "Al", "P", "P", "P", "P", "P", "P", "In", "In", "In", "In", "In", "Al", "Al", "P", "Al", "Al", "Al", "P", "P", "P", "P", "P", "P", "P", "In", "P", "P", "In", "In", "In", "In", "Al", "Al", "P", "Al", "Al", "Al", "P", "Ni", "P", "P", "P", "P", "Ni", "Ni", "Ni", "Ni", "Ni", "Ni", "Ni", "Ni", "Ni", "Ni", "Ni", "Ni", "Ge", "Ge", "Ge", "Ge", "Ge", "Ge", "Ge", "Ge", "Ge", "Ge", "Ge", "Ge", "Ni", "Ni", "Ni", "Ni", "Ni", "Ni", "Ni", "Ni", "Ni", "Ni", "Ni", "Ni", "Ge", "Ge", "Ge", "Ge", "Ge", "Ge", "Ge", "Ge", "Ge", "Ge", "Ge", "Ge", "Ni", "Ni", "Ni", "Ni", "Ni", "Ni", "Ni", "Ni", "Ni", "Ni", "Ni", "Ni", "Ge", "Ge", "Ge", "Ge", "Ge", "Ge", "Ge", "Ge", "Ge", "Ge", "Ge", "Ge", "Ni", "Ni", "Ni", "Ni", "Ni", "Ni", "Ni", "Ni", "Ni", "Ni", "Ni", "Ni", "Ge", "Ge", "Ge", "Ge", "Ge", "Ge", "Ge", "Ge", "Ge", "Ge", "Ge", "Ge"], "cartesian_positions_angstrom": [[-8.755, -5.058, -18.548], [-8.17, 1.596, -18.498], [-2.74, -2.175, -18.44], [-3.484, -8.734, -18.455], [-11.363, -5.864, -18.469], [-8.684, -7.871, -18.412], [-7.979, -1.207, -18.374], [-2.73, -4.866, -18.38], [-5.407, -3.043, -18.335], [-6.128, -7.065, -18.337], [-5.427, -0.362, -18.313], [-6.076, -9.688, -18.3], [-9.369, -3.045, -17.498], [-6.109, 1.737, -17.471], [-8.6, 3.658, -17.47], [-6.684, -4.999, -17.435], [-4.015, -6.664, -17.4], [-3.284, -0.214, -17.243], [-9.561, -6.276, -16.821], [-8.998, 0.285, -16.773], [-4.245, -10.009, -16.718], [-3.646, -3.275, -16.618], [-7.136, -8.364, -16.472], [-6.312, -1.545, -16.366], [-7.619, 5.028, -15.885], [-5.737, -3.739, -15.823], [-5.062, 0.415, -15.75], [-8.622, -1.769, -15.766], [-5.33, 3.064, -15.752], [-3.062, -5.329, -15.722], [-5.748, -6.521, -15.648], [-8.255, -4.423, -15.654], [-7.869, 2.225, -15.632], [-2.034, -1.771, -15.625], [-3.466, -7.93, -15.505], [-2.19, 0.878, -15.491], [-5.368, -8.61, -14.62], [-1.856, -3.768, -14.572], [-9.84, -3.198, -14.504], [-10.162, -5.384, -14.51], [-6.126, 1.635, -14.276], [-3.704, -0.714, -14.278], [-8.081, -6.598, -14.281], [-7.87, -0.026, -14.296], [-6.422, -4.769, -14.074], [-0.817, -0.504, -13.97], [-4.244, -6.06, -13.88], [-6.116, -2.927, -12.189], [-5.922, -8.522, -12.057], [-2.052, -3.06, -12.067], [-6.061, 2.802, -12.023], [-7.922, -1.093, -12.089], [-4.037, -1.451, -12.056], [-9.908, -2.677, -12.022], [-8.019, -7.134, -11.968], [-8.132, 4.31, -11.916], [-3.955, -6.933, -11.755], [-10.01, -4.395, -10.132], [-2.015, 1.238, -10.112], [-6.051, -4.36, -10.058], [-5.996, 1.277, -10.004], [-4.029, -0.063, -10.083], [-8.015, -5.705, -10.057], [-1.983, -4.441, -9.967], [-8.021, 5.692, -10.018], [-7.977, 0.002, -9.988], [-4.036, -5.619, -9.859], [-6.043, -8.575, -8.06], [-10.03, -2.878, -8.056], [-6.024, -2.839, -8.02], [-5.989, 2.852, -8.012], [-1.979, -2.818, -8.013], [-4.004, -1.297, -8.039], [-8.011, -6.974, -8.038], [-7.99, 4.411, -8.016], [-8.033, -1.312, -8.014], [-4.03, -7.031, -7.973], [-8.024, -5.692, -6.018], [-6.018, 1.294, -6.018], [-8.024, 0.0, -6.018], [-10.03, -4.398, -6.018], [-4.012, -5.692, -6.018], [-2.006, 1.294, -6.018], [-4.012, 0.0, -6.018], [-6.018, -4.398, -6.018], [-12.035, -5.692, -6.018], [-2.006, -4.398, -6.018], [-6.018, 2.846, -4.012], [-10.03, -2.846, -4.012], [-6.018, -8.538, -4.012], [-6.018, -2.846, -4.012], [-2.006, -2.846, -4.012], [-8.024, -6.986, -4.012], [-8.024, -1.294, -4.012], [-4.012, -6.986, -4.012], [-4.012, -1.294, -4.012], [-8.024, 4.398, -4.012], [-8.024, -5.692, -2.006], [-6.018, 1.294, -2.006], [-8.024, 0.0, -2.006], [-10.03, -4.398, -2.006], [-4.012, -5.692, -2.006], [-2.006, 1.294, -2.006], [-4.012, 0.0, -2.006], [-6.018, -4.398, -2.006], [-12.035, -5.692, -2.006], [-2.006, -4.398, -2.006], [-6.018, 2.846, 0.0], [-10.03, -2.846, 0.0], [-6.018, -8.538, 0.0], [-6.018, -2.846, 0.0], [-2.006, -2.846, 0.0], [-8.024, -6.986, 0.0], [-8.024, -1.294, 0.0], [-4.012, -6.986, 0.0], [-4.012, -1.294, 0.0], [-8.024, 4.398, 0.0], [-8.024, -5.692, 2.006], [-6.018, 1.294, 2.006], [-8.024, 0.0, 2.006], [-10.03, -4.398, 2.006], [-4.012, -5.692, 2.006], [-2.006, 1.294, 2.006], [-4.012, 0.0, 2.006], [-6.018, -4.398, 2.006], [-12.035, -5.692, 2.006], [-2.006, -4.398, 2.006], [-6.018, 2.846, 4.012], [-10.03, -2.846, 4.012], [-6.018, -8.538, 4.012], [-6.018, -2.846, 4.012], [-2.006, -2.846, 4.012], [-8.024, -6.986, 4.012], [-8.024, -1.294, 4.012], [-4.012, -6.986, 4.012], [-4.012, -1.294, 4.012], [-8.024, 4.398, 4.012], [-8.024, -5.692, 6.018], [-6.018, 1.294, 6.018], [-8.024, 0.0, 6.018], [-10.03, -4.398, 6.018], [-4.012, -5.692, 6.018], [-2.006, 1.294, 6.018], [-4.012, 0.0, 6.018], [-6.018, -4.398, 6.018], [-12.035, -5.692, 6.018], [-2.006, -4.398, 6.018], [-4.028, -7.039, 7.964], [-8.035, -1.313, 8.012], [-8.004, 4.407, 8.016], [-4.024, -1.289, 8.036], [-8.019, -6.987, 8.036], [-1.999, -2.812, 8.003], [-6.031, -2.848, 8.024], [-6.006, 2.844, 8.031], [-6.042, -8.576, 8.058], [-10.031, -2.886, 8.063], [-4.045, -5.661, 9.873], [-7.991, 0.009, 9.983], [-2.01, -4.456, 9.937], [-8.032, 5.67, 10.03], [-4.049, -0.012, 10.055], [-8.024, -5.738, 10.069], [-6.058, -4.392, 10.046], [-6.022, 1.315, 10.056], [-2.013, 1.241, 10.1], [-10.017, -4.431, 10.123], [-3.957, -6.986, 11.767], [-8.145, 4.294, 11.942], [-8.02, -7.132, 12.018], [-2.116, -3.029, 11.982], [-7.969, -1.14, 12.043], [-4.049, -1.363, 12.03], [-9.927, -2.746, 12.029], [-5.937, -8.546, 12.064], [-6.09, -2.884, 12.11], [-6.07, 2.78, 12.158], [-4.156, -6.014, 13.864], [-0.894, -0.593, 14.005], [-6.152, -4.611, 14.079], [-8.132, -0.041, 14.215], [-7.974, -6.574, 14.329], [-3.832, -0.902, 14.349], [-6.235, 1.488, 14.361], [-3.921, -3.519, 14.431], [-1.766, -3.88, 14.441], [-9.845, -3.232, 14.524], [-10.115, -5.446, 14.561], [-5.42, -8.682, 14.621], [-2.236, 0.788, 15.507], [-3.524, -7.988, 15.478], [-5.814, -6.588, 15.6], [-2.086, -1.922, 15.636], [-8.297, -4.458, 15.702], [-2.828, -5.521, 15.719], [-7.899, 2.246, 15.732], [-5.395, 3.032, 15.764], [-8.619, -1.799, 15.799], [-4.977, 0.453, 15.824], [-7.635, 4.972, 15.897], [-5.9, -3.631, 15.937], [-6.336, -1.44, 16.439], [-7.195, -8.451, 16.466], [-4.276, -10.056, 16.709], [-3.72, -3.492, 16.755], [-9.592, -6.327, 16.876], [-8.884, 0.25, 16.885], [-3.281, -0.303, 17.292], [-4.009, -6.715, 17.374], [-8.65, 3.636, 17.509], [-6.726, -5.066, 17.46], [-6.116, 1.721, 17.519], [-9.377, -3.095, 17.544], [-6.094, -9.74, 18.315], [-6.118, -7.123, 18.331], [-2.721, -4.954, 18.419], [-5.462, -3.066, 18.401], [-7.96, -1.267, 18.452], [-5.428, -0.373, 18.398], [-8.673, -7.906, 18.458], [-11.401, -5.895, 18.498], [-3.515, -8.785, 18.464], [-2.778, -2.249, 18.475], [-8.154, 1.588, 18.591], [-8.783, -5.117, 18.609], [-10.154, -1.313, 19.496], [-6.785, 3.434, 19.562], [-7.49, -3.28, 19.556], [-4.133, 1.429, 19.495], [-4.856, -5.15, 19.481], [-1.522, -0.351, 19.493], [-1.856, -3.701, 20.192], [-10.531, -4.606, 20.192], [-7.112, 0.049, 20.155], [-7.765, -6.628, 20.17], [-4.524, -1.839, 20.126], [-5.225, -8.487, 20.129], [-3.138, -5.561, 21.172], [-7.822, 4.903, 21.171], [-8.466, -1.768, 21.182], [-5.076, 2.93, 21.195], [-5.782, -3.692, 21.199], [-2.469, 1.076, 21.219], [-7.722, 2.098, 21.221], [-8.391, -4.567, 21.254], [-5.02, 0.187, 21.25], [-5.687, -6.44, 21.248], [-2.428, -1.643, 21.216], [-3.104, -8.27, 21.213], [-9.037, 0.272, 22.226], [-9.698, -6.387, 22.226], [-6.358, -1.639, 22.279], [-7.014, -8.273, 22.304], [-3.676, -3.53, 22.261], [-4.356, -10.148, 22.251], [-8.694, 3.593, 22.865], [-9.378, -3.039, 22.882], [-6.032, 1.696, 22.905], [-6.688, -4.962, 22.926], [-3.342, -0.231, 22.953], [-4.001, -6.838, 22.934], [-2.688, -5.026, 23.939], [-11.384, -5.957, 23.912], [-8.102, -1.169, 23.937], [-8.777, -7.801, 23.948], [-5.383, -3.135, 23.934], [-6.033, -9.784, 23.942], [-8.156, 1.558, 23.956], [-8.826, -5.08, 23.963], [-5.481, -0.331, 23.984], [-6.119, -6.987, 24.002], [-2.739, -2.302, 23.98], [-3.438, -8.9, 23.975], [-10.193, -1.365, 25.056], [-6.891, 3.375, 25.016], [-7.533, -3.226, 24.966], [-4.168, 1.549, 24.967], [-4.781, -5.17, 25.043], [-1.431, -0.469, 25.001], [-1.802, -3.801, 25.691], [-10.53, -4.668, 25.661], [-7.188, 0.12, 25.664], [-7.819, -6.502, 25.656], [-4.462, -1.813, 25.605], [-5.128, -8.475, 25.635]]}, "structure_relaxed_in_r2scan": {"lattice_angstrom": [[-8.024, 5.692, 0.0], [-4.012, -11.384, 0.0], [2.346, -5.266, 45.157]], "species": ["Ni", "Ni", "Ni", "Ni", "Ni", "Ni", "Ni", "Ni", "Ni", "Ni", "Ni", "Ni", "Ge", "Ge", "Ge", "Ge", "Ge", "Ge", "Ge", "Ge", "Ge", "Ge", "Ge", "Ge", "Ni", "Ni", "Ni", "Ni", "Ni", "Ni", "Ni", "Ni", "Ni", "Ni", "Ni", "Ni", "P", "P", "P", "P", "P", "Al", "Al", "Al", "P", "Al", "Al", "In", "In", "In", "In", "P", "P", "In", "P", "P", "P", "P", "P", "P", "P", "Al", "Al", "P", "Al", "Al", "Al", "In", "In", "In", "In", "In", "P", "P", "P", "P", "P", "Al", "P", "Al", "P", "Al", "P", "Al", "P", "Al", "P", "In", "In", "In", "In", "In", "P", "P", "P", "P", "P", "Al", "P", "Al", "P", "Al", "P", "Al", "P", "Al", "P", "In", "In", "In", "In", "In", "P", "P", "P", "P", "P", "Al", "P", "Al", "P", "Al", "P", "Al", "P", "Al", "P", "In", "In", "In", "In", "In", "P", "P", "P", "P", "P", "Al", "P", "Al", "P", "Al", "P", "Al", "P", "Al", "P", "P", "P", "P", "P", "P", "In", "In", "In", "In", "In", "Al", "Al", "P", "Al", "Al", "Al", "P", "P", "P", "P", "P", "P", "P", "In", "P", "P", "In", "In", "In", "In", "Al", "Al", "P", "Al", "Al", "Al", "P", "Ni", "P", "P", "P", "P", "Ni", "Ni", "Ni", "Ni", "Ni", "Ni", "Ni", "Ni", "Ni", "Ni", "Ni", "Ni", "Ge", "Ge", "Ge", "Ge", "Ge", "Ge", "Ge", "Ge", "Ge", "Ge", "Ge", "Ge", "Ni", "Ni", "Ni", "Ni", "Ni", "Ni", "Ni", "Ni", "Ni", "Ni", "Ni", "Ni", "Ge", "Ge", "Ge", "Ge", "Ge", "Ge", "Ge", "Ge", "Ge", "Ge", "Ge", "Ge", "Ni", "Ni", "Ni", "Ni", "Ni", "Ni", "Ni", "Ni", "Ni", "Ni", "Ni", "Ni", "Ge", "Ge", "Ge", "Ge", "Ge", "Ge", "Ge", "Ge", "Ge", "Ge", "Ge", "Ge", "Ni", "Ni", "Ni", "Ni", "Ni", "Ni", "Ni", "Ni", "Ni", "Ni", "Ni", "Ni", "Ge", "Ge", "Ge", "Ge", "Ge", "Ge", "Ge", "Ge", "Ge", "Ge", "Ge", "Ge"], "cartesian_positions_angstrom": [[-8.782, -5.068, -18.549], [-8.192, 1.566, -18.489], [-2.777, -2.172, -18.433], [-3.52, -8.76, -18.469], [-11.365, -5.872, -18.483], [-8.697, -7.879, -18.401], [-8.019, -1.203, -18.377], [-2.743, -4.856, -18.379], [-5.447, -3.028, -18.334], [-6.163, -7.052, -18.36], [-5.479, -0.366, -18.298], [-6.104, -9.679, -18.308], [-9.403, -3.046, -17.495], [-6.132, 1.734, -17.446], [-8.618, 3.641, -17.467], [-6.711, -4.988, -17.423], [-4.031, -6.67, -17.43], [-3.33, -0.187, -17.234], [-9.571, -6.27, -16.806], [-9.027, 0.299, -16.712], [-4.27, -10.038, -16.73], [-3.668, -3.256, -16.601], [-7.12, -8.356, -16.45], [-6.371, -1.581, -16.396], [-7.635, 5.01, -15.9], [-5.757, -3.729, -15.814], [-5.166, 0.379, -15.684], [-8.669, -1.778, -15.78], [-5.317, 3.07, -15.771], [-3.107, -5.326, -15.748], [-5.739, -6.533, -15.656], [-8.281, -4.426, -15.634], [-7.908, 2.169, -15.556], [-2.049, -1.74, -15.62], [-3.454, -7.943, -15.535], [-2.205, 0.886, -15.493], [-5.362, -8.61, -14.624], [-1.93, -3.716, -14.618], [-9.846, -3.199, -14.483], [-10.178, -5.388, -14.503], [-6.104, 1.751, -14.252], [-3.698, -0.698, -14.26], [-8.092, -6.592, -14.298], [-7.591, -0.144, -14.374], [-6.38, -4.804, -14.059], [-0.823, -0.499, -13.979], [-4.22, -6.085, -13.884], [-6.091, -2.956, -12.19], [-5.904, -8.499, -12.059], [-2.043, -3.051, -12.079], [-6.052, 2.814, -11.969], [-7.863, -1.097, -12.123], [-4.03, -1.448, -12.04], [-9.856, -2.672, -12.016], [-8.01, -7.12, -11.977], [-8.123, 4.313, -11.924], [-3.916, -6.947, -11.76], [-9.997, -4.392, -10.132], [-2.006, 1.254, -10.114], [-6.037, -4.373, -10.051], [-5.984, 1.273, -9.984], [-4.012, -0.062, -10.076], [-8.004, -5.711, -10.056], [-1.965, -4.444, -9.981], [-8.02, 5.695, -10.026], [-7.96, -0.011, -10.009], [-4.018, -5.625, -9.866], [-6.038, -8.572, -8.068], [-10.022, -2.882, -8.062], [-6.018, -2.842, -8.029], [-5.988, 2.856, -8.01], [-1.971, -2.826, -8.026], [-3.997, -1.301, -8.032], [-8.008, -6.977, -8.03], [-7.99, 4.415, -8.017], [-8.028, -1.313, -8.017], [-4.02, -7.031, -7.969], [-8.024, -5.692, -6.018], [-6.018, 1.294, -6.018], [-8.024, 0.0, -6.018], [-10.03, -4.398, -6.018], [-4.012, -5.692, -6.018], [-2.006, 1.294, -6.018], [-4.012, 0.0, -6.018], [-6.018, -4.398, -6.018], [-12.035, -5.692, -6.018], [-2.006, -4.398, -6.018], [-6.018, 2.846, -4.012], [-10.03, -2.846, -4.012], [-6.018, -8.538, -4.012], [-6.018, -2.846, -4.012], [-2.006, -2.846, -4.012], [-8.024, -6.986, -4.012], [-8.024, -1.294, -4.012], [-4.012, -6.986, -4.012], [-4.012, -1.294, -4.012], [-8.024, 4.398, -4.012], [-8.024, -5.692, -2.006], [-6.018, 1.294, -2.006], [-8.024, 0.0, -2.006], [-10.03, -4.398, -2.006], [-4.012, -5.692, -2.006], [-2.006, 1.294, -2.006], [-4.012, 0.0, -2.006], [-6.018, -4.398, -2.006], [-12.035, -5.692, -2.006], [-2.006, -4.398, -2.006], [-6.018, 2.846, 0.0], [-10.03, -2.846, 0.0], [-6.018, -8.538, 0.0], [-6.018, -2.846, 0.0], [-2.006, -2.846, 0.0], [-8.024, -6.986, 0.0], [-8.024, -1.294, 0.0], [-4.012, -6.986, 0.0], [-4.012, -1.294, 0.0], [-8.024, 4.398, 0.0], [-8.024, -5.692, 2.006], [-6.018, 1.294, 2.006], [-8.024, 0.0, 2.006], [-10.03, -4.398, 2.006], [-4.012, -5.692, 2.006], [-2.006, 1.294, 2.006], [-4.012, 0.0, 2.006], [-6.018, -4.398, 2.006], [-12.035, -5.692, 2.006], [-2.006, -4.398, 2.006], [-6.018, 2.846, 4.012], [-10.03, -2.846, 4.012], [-6.018, -8.538, 4.012], [-6.018, -2.846, 4.012], [-2.006, -2.846, 4.012], [-8.024, -6.986, 4.012], [-8.024, -1.294, 4.012], [-4.012, -6.986, 4.012], [-4.012, -1.294, 4.012], [-8.024, 4.398, 4.012], [-8.024, -5.692, 6.018], [-6.018, 1.294, 6.018], [-8.024, 0.0, 6.018], [-10.03, -4.398, 6.018], [-4.012, -5.692, 6.018], [-2.006, 1.294, 6.018], [-4.012, 0.0, 6.018], [-6.018, -4.398, 6.018], [-12.035, -5.692, 6.018], [-2.006, -4.398, 6.018], [-4.016, -7.041, 7.959], [-8.03, -1.311, 8.013], [-8.004, 4.411, 8.013], [-4.016, -1.287, 8.027], [-8.01, -6.991, 8.027], [-1.992, -2.814, 8.013], [-6.023, -2.846, 8.026], [-6.003, 2.853, 8.027], [-6.031, -8.573, 8.062], [-10.019, -2.89, 8.068], [-4.016, -5.662, 9.872], [-7.976, 0.01, 9.992], [-1.991, -4.444, 9.95], [-8.032, 5.665, 10.038], [-4.04, 0.01, 10.036], [-8.0, -5.745, 10.065], [-6.034, -4.401, 10.03], [-6.014, 1.331, 10.044], [-2.001, 1.258, 10.101], [-10.0, -4.447, 10.107], [-3.893, -7.013, 11.75], [-8.127, 4.29, 11.953], [-7.993, -7.101, 12.038], [-2.123, -3.011, 12.0], [-7.929, -1.143, 12.056], [-4.039, -1.33, 11.997], [-9.864, -2.77, 12.0], [-5.908, -8.516, 12.06], [-6.058, -2.885, 12.084], [-6.038, 2.793, 12.142], [-4.048, -6.034, 13.837], [-0.885, -0.572, 14.004], [-5.97, -4.625, 14.011], [-8.078, -0.037, 14.219], [-7.95, -6.54, 14.361], [-3.817, -0.907, 14.33], [-6.176, 1.497, 14.338], [-3.893, -3.509, 14.439], [-1.77, -3.961, 14.437], [-9.834, -3.249, 14.495], [-10.128, -5.477, 14.541], [-5.389, -8.703, 14.616], [-2.243, 0.791, 15.508], [-3.489, -8.007, 15.49], [-5.762, -6.596, 15.565], [-2.059, -1.946, 15.584], [-8.402, -4.461, 15.758], [-2.915, -5.526, 15.79], [-7.881, 2.192, 15.714], [-5.399, 3.035, 15.756], [-8.64, -1.805, 15.787], [-4.976, 0.434, 15.817], [-7.647, 4.94, 15.907], [-5.924, -3.606, 15.885], [-6.38, -1.432, 16.419], [-7.178, -8.426, 16.406], [-4.284, -10.088, 16.719], [-3.749, -3.474, 16.742], [-9.6, -6.33, 16.864], [-8.922, 0.247, 16.847], [-3.28, -0.285, 17.298], [-4.037, -6.741, 17.412], [-8.656, 3.606, 17.496], [-6.742, -5.041, 17.414], [-6.136, 1.722, 17.488], [-9.406, -3.068, 17.538], [-6.106, -9.721, 18.315], [-6.162, -7.101, 18.339], [-2.732, -4.946, 18.427], [-5.496, -3.046, 18.376], [-7.992, -1.253, 18.455], [-5.465, -0.376, 18.376], [-8.682, -7.918, 18.438], [-11.393, -5.917, 18.508], [-3.536, -8.812, 18.481], [-2.788, -2.254, 18.467], [-8.174, 1.549, 18.587], [-8.794, -5.118, 18.603], [-10.166, -1.307, 19.498], [-6.802, 3.412, 19.549], [-7.509, -3.278, 19.538], [-4.147, 1.42, 19.48], [-4.878, -5.14, 19.465], [-1.525, -0.347, 19.482], [-1.861, -3.695, 20.194], [-10.541, -4.614, 20.194], [-7.118, 0.04, 20.166], [-7.782, -6.622, 20.165], [-4.531, -1.828, 20.112], [-5.234, -8.477, 20.134], [-3.15, -5.568, 21.183], [-7.83, 4.884, 21.188], [-8.476, -1.787, 21.208], [-5.098, 2.923, 21.196], [-5.804, -3.694, 21.203], [-2.482, 1.07, 21.227], [-7.725, 2.103, 21.246], [-8.401, -4.546, 21.267], [-5.021, 0.201, 21.267], [-5.702, -6.423, 21.26], [-2.432, -1.631, 21.23], [-3.097, -8.266, 21.235], [-9.047, 0.272, 22.223], [-9.704, -6.387, 22.228], [-6.362, -1.636, 22.275], [-7.03, -8.264, 22.284], [-3.685, -3.52, 22.252], [-4.357, -10.153, 22.25], [-8.709, 3.596, 22.897], [-9.385, -3.036, 22.924], [-6.034, 1.695, 22.931], [-6.691, -4.951, 22.946], [-3.34, -0.224, 22.975], [-4.017, -6.836, 22.955], [-2.7, -5.011, 23.941], [-11.378, -5.951, 23.929], [-8.105, -1.158, 23.946], [-8.781, -7.792, 23.965], [-5.382, -3.125, 23.94], [-6.044, -9.763, 23.94], [-8.171, 1.546, 23.966], [-8.823, -5.092, 23.974], [-5.478, -0.346, 23.997], [-6.145, -6.996, 24.002], [-2.762, -2.303, 24.0], [-3.457, -8.905, 23.989], [-10.2, -1.35, 25.086], [-6.899, 3.371, 25.037], [-7.529, -3.214, 25.005], [-4.17, 1.549, 24.988], [-4.796, -5.174, 25.06], [-1.436, -0.463, 25.022], [-1.815, -3.813, 25.723], [-10.529, -4.654, 25.695], [-7.187, 0.118, 25.699], [-7.825, -6.501, 25.692], [-4.471, -1.827, 25.648], [-5.148, -8.474, 25.665]]}}, {"contact_face": "(100)", "contact_strains_percent": [-1.9, -7.0], "area_angstrom2": 91.3, "formula": "Al32Ge50In28Ni61P60", "electron_barrier_eV": 0.96, "hole_barrier_eV": 1.27, "interface_energy_J_per_m2": 0.98, "k_mesh": [6, 2, 1], "largest_force_eV_per_angstrom": 0.1, "relaxation_settled": true, "thickest_mixed_layer_angstrom": 0.4, "contact_atoms": 111, "contact_atoms_over_3.6_angstrom_from_the_semiconductors": 71, "structure_from_the_learned_potential": {"lattice_angstrom": [[0.0, 5.692, 0.0], [-16.047, 0.0, 0.0], [-7.067, 2.813, 45.199]], "species": ["Ni", "Ni", "Ni", "Ni", "Ni", "Ni", "Ni", "Ni", "Ni", "Ni", "Ge", "Ge", "Ge", "Ge", "Ge", "Ge", "Ge", "Ge", "Ge", "Ge", "Ni", "Ni", "Ni", "Ni", "Ni", "Ni", "Ni", "Ni", "Ni", "Ni", "Al", "Al", "P", "P", "P", "P", "Al", "Al", "In", "In", "In", "P", "P", "P", "In", "P", "P", "P", "P", "P", "Al", "Al", "Al", "Al", "In", "In", "In", "In", "P", "P", "P", "P", "Al", "P", "Al", "P", "Al", "P", "Al", "P", "In", "In", "In", "In", "P", "P", "P", "P", "Al", "P", "Al", "P", "Al", "P", "Al", "P", "In", "In", "In", "In", "P", "P", "P", "P", "Al", "P", "Al", "P", "Al", "P", "Al", "P", "In", "In", "In", "In", "P", "P", "P", "P", "Al", "P", "Al", "P", "Al", "P", "Al", "P", "P", "P", "P", "P", "In", "In", "In", "In", "Al", "Al", "Al", "P", "Al", "P", "P", "P", "P", "In", "P", "In", "P", "P", "In", "In", "Al", "Ni", "P", "Al", "P", "P", "P", "Al", "Al", "Ni", "Ni", "Ni", "Ni", "Ni", "Ni", "Ni", "Ni", "Ni", "Ni", "Ge", "Ge", "Ge", "Ge", "Ge", "Ge", "Ge", "Ge", "Ge", "Ge", "Ni", "Ni", "Ni", "Ni", "Ni", "Ni", "Ni", "Ni", "Ni", "Ni", "Ge", "Ge", "Ge", "Ge", "Ge", "Ge", "Ge", "Ge", "Ge", "Ge", "Ni", "Ni", "Ni", "Ni", "Ni", "Ni", "Ni", "Ni", "Ni", "Ni", "Ge", "Ge", "Ge", "Ge", "Ge", "Ge", "Ge", "Ge", "Ge", "Ge", "Ni", "Ni", "Ni", "Ni", "Ni", "Ni", "Ni", "Ni", "Ni", "Ni", "Ge", "Ge", "Ge", "Ge", "Ge", "Ge", "Ge", "Ge", "Ge", "Ge"], "cartesian_positions_angstrom": [[-13.94, 5.868, -18.601], [-1.064, 5.851, -18.498], [-10.772, 5.856, -18.4], [-7.562, 5.844, -18.266], [-4.311, 5.837, -18.306], [-15.544, 3.756, -18.458], [-12.331, 3.761, -18.404], [-2.708, 3.747, -18.323], [-9.161, 3.753, -18.22], [-5.906, 3.743, -18.184], [-15.481, 1.539, -17.51], [-9.217, 1.505, -17.299], [-2.62, 1.498, -17.411], [-12.436, 1.536, -17.466], [-5.937, 1.473, -17.274], [-13.973, 4.475, -16.741], [-1.085, 4.45, -16.6], [-10.79, 4.461, -16.483], [-7.518, 4.382, -16.406], [-4.218, 4.382, -16.401], [-11.046, 0.97, -15.7], [-0.834, 0.929, -15.764], [-4.18, 1.083, -15.679], [-15.541, 3.031, -15.746], [-12.435, 3.043, -15.714], [-7.652, 1.029, -15.535], [-13.992, 0.876, -15.582], [-2.511, 2.938, -15.64], [-5.867, 2.958, -15.563], [-9.254, 3.036, -15.557], [-12.443, 5.136, -14.369], [-15.568, 5.116, -14.389], [-14.001, 2.614, -14.309], [-5.936, 1.174, -14.2], [-2.279, 1.238, -14.22], [-9.62, 1.375, -14.152], [-8.488, 4.97, -14.097], [-4.066, 5.285, -13.921], [-6.024, 2.708, -12.155], [-1.946, 2.808, -12.204], [-10.049, 2.786, -12.044], [-11.974, 4.486, -12.054], [-0.018, 4.496, -12.081], [-7.993, 4.286, -11.925], [-14.029, 3.007, -11.825], [-4.016, 4.249, -11.871], [-2.011, 1.333, -10.086], [-6.01, 1.262, -10.049], [-14.037, 1.266, -10.027], [-10.009, 1.285, -10.001], [-0.046, 5.724, -10.051], [-11.994, 5.712, -10.027], [-8.006, 5.678, -10.001], [-3.999, 5.698, -9.986], [-6.008, 2.834, -8.045], [-2.004, 2.843, -8.039], [-10.021, 2.857, -8.01], [-14.049, 2.849, -8.012], [-16.049, 4.409, -8.048], [-12.038, 4.396, -8.034], [-8.011, 4.389, -8.008], [-4.003, 4.394, -8.004], [-12.035, 0.0, -6.018], [-14.041, 1.294, -6.018], [-8.024, 0.0, -6.018], [-10.03, 1.294, -6.018], [-4.012, 0.0, -6.018], [-6.018, 1.294, -6.018], [-16.047, 0.0, -6.018], [-2.006, 1.294, -6.018], [-14.041, 2.846, -4.012], [-10.03, 2.846, -4.012], [-6.018, 2.846, -4.012], [-2.006, 2.846, -4.012], [-12.035, 4.398, -4.012], [-8.024, 4.398, -4.012], [-4.012, 4.398, -4.012], [-16.047, 4.398, -4.012], [-12.035, 0.0, -2.006], [-14.041, 1.294, -2.006], [-8.024, 0.0, -2.006], [-10.03, 1.294, -2.006], [-4.012, 0.0, -2.006], [-6.018, 1.294, -2.006], [-16.047, 0.0, -2.006], [-2.006, 1.294, -2.006], [-14.041, 2.846, 0.0], [-10.03, 2.846, 0.0], [-6.018, 2.846, 0.0], [-2.006, 2.846, 0.0], [-12.035, 4.398, 0.0], [-8.024, 4.398, 0.0], [-4.012, 4.398, 0.0], [-16.047, 4.398, 0.0], [-12.035, 0.0, 2.006], [-14.041, 1.294, 2.006], [-8.024, 0.0, 2.006], [-10.03, 1.294, 2.006], [-4.012, 0.0, 2.006], [-6.018, 1.294, 2.006], [-16.047, 0.0, 2.006], [-2.006, 1.294, 2.006], [-14.041, 2.846, 4.012], [-10.03, 2.846, 4.012], [-6.018, 2.846, 4.012], [-2.006, 2.846, 4.012], [-12.035, 4.398, 4.012], [-8.024, 4.398, 4.012], [-4.012, 4.398, 4.012], [-16.047, 4.398, 4.012], [-12.035, 0.0, 6.018], [-14.041, 1.294, 6.018], [-8.024, 0.0, 6.018], [-10.03, 1.294, 6.018], [-4.012, 0.0, 6.018], [-6.018, 1.294, 6.018], [-16.047, 0.0, 6.018], [-2.006, 1.294, 6.018], [-4.005, 4.384, 8.01], [-16.044, 4.393, 8.0], [-8.038, 4.39, 8.028], [-12.046, 4.408, 8.054], [-6.014, 2.86, 8.001], [-10.052, 2.844, 8.017], [-2.002, 2.831, 8.048], [-14.048, 2.837, 8.05], [-16.057, 5.692, 9.986], [-4.002, 5.652, 10.016], [-7.992, 5.715, 10.009], [-5.999, 1.271, 9.977], [-12.092, 5.712, 10.067], [-2.027, 1.249, 10.038], [-10.038, 1.262, 10.032], [-14.053, 1.321, 10.096], [-0.104, 4.196, 11.807], [-10.028, 2.993, 11.848], [-4.007, 4.301, 11.98], [-6.046, 2.793, 11.977], [-7.957, 4.488, 12.021], [-12.069, 4.518, 12.128], [-2.074, 2.651, 12.174], [-14.073, 2.783, 12.22], [-15.906, 4.875, 14.0], [-13.348, 4.736, 14.036], [-5.448, 1.484, 14.12], [-4.532, 4.954, 14.184], [-14.296, 1.061, 14.142], [-1.831, 1.091, 14.2], [-9.742, 2.631, 14.318], [-11.078, 5.097, 14.368], [-8.186, 5.101, 14.383], [-14.557, 2.943, 15.429], [-1.726, 2.906, 15.53], [-3.545, 0.997, 15.532], [-9.72, 0.872, 15.591], [-0.082, 0.975, 15.546], [-5.096, 3.009, 15.635], [-8.125, 2.979, 15.7], [-11.388, 3.007, 15.671], [-6.706, 0.872, 15.741], [-12.793, 0.914, 15.684], [-3.341, 4.367, 16.426], [-13.04, 4.39, 16.455], [-0.148, 4.337, 16.47], [-6.595, 4.406, 16.627], [-9.763, 4.396, 16.692], [-1.776, 1.446, 17.266], [-14.546, 1.507, 17.27], [-8.209, 1.486, 17.454], [-11.345, 1.491, 17.396], [-5.003, 1.486, 17.405], [-1.756, 3.708, 18.22], [-4.927, 3.72, 18.313], [-14.582, 3.721, 18.239], [-11.436, 3.721, 18.334], [-8.198, 3.716, 18.419], [-0.123, 5.827, 18.28], [-3.35, 5.806, 18.329], [-13.004, 5.817, 18.358], [-6.586, 5.831, 18.477], [-9.807, 5.843, 18.515], [-3.312, 2.378, 19.417], [-6.551, 2.414, 19.491], [-9.842, 2.403, 19.507], [-13.033, 2.37, 19.421], [-0.136, 2.377, 19.357], [-1.706, 5.192, 20.031], [-4.914, 5.215, 20.111], [-8.202, 5.231, 20.188], [-11.464, 5.197, 20.138], [-14.609, 5.189, 20.052], [-1.668, 2.987, 21.13], [-4.903, 2.99, 21.157], [-8.216, 2.995, 21.188], [-11.486, 2.984, 21.197], [-14.62, 2.987, 21.14], [-3.268, 0.856, 21.175], [-6.544, 0.855, 21.214], [-9.872, 0.855, 21.244], [-13.063, 0.864, 21.202], [-0.121, 0.867, 21.148], [-3.27, 4.317, 22.22], [-6.56, 4.296, 22.232], [-9.865, 4.31, 22.271], [-13.062, 4.346, 22.288], [-0.111, 4.363, 22.252], [-1.668, 1.494, 22.913], [-4.909, 1.453, 22.89], [-8.226, 1.456, 22.912], [-11.478, 1.486, 22.97], [-14.609, 1.525, 22.952], [-1.66, 3.71, 23.984], [-4.912, 3.698, 23.899], [-8.231, 3.701, 23.939], [-11.474, 3.708, 24.034], [-14.603, 3.712, 24.07], [-3.272, 5.832, 23.968], [-6.573, 5.837, 23.951], [-9.857, 5.834, 24.017], [-13.062, 5.833, 24.078], [-0.099, 5.833, 24.054], [-3.297, 2.362, 24.998], [-6.576, 2.373, 24.951], [-9.832, 2.366, 25.084], [-13.025, 2.342, 25.195], [-0.13, 2.338, 25.159], [-1.72, 5.233, 25.751], [-4.937, 5.256, 25.623], [-8.196, 5.25, 25.671], [-11.422, 5.232, 25.798], [-14.604, 5.239, 25.859]]}, "structure_relaxed_in_r2scan": {"lattice_angstrom": [[0.0, 5.692, 0.0], [-16.047, 0.0, 0.0], [-7.095, 2.832, 45.178]], "species": ["Ni", "Ni", "Ni", "Ni", "Ni", "Ni", "Ni", "Ni", "Ni", "Ni", "Ge", "Ge", "Ge", "Ge", "Ge", "Ge", "Ge", "Ge", "Ge", "Ge", "Ni", "Ni", "Ni", "Ni", "Ni", "Ni", "Ni", "Ni", "Ni", "Ni", "Al", "Al", "P", "P", "P", "P", "Al", "Al", "In", "In", "In", "P", "P", "P", "In", "P", "P", "P", "P", "P", "Al", "Al", "Al", "Al", "In", "In", "In", "In", "P", "P", "P", "P", "Al", "P", "Al", "P", "Al", "P", "Al", "P", "In", "In", "In", "In", "P", "P", "P", "P", "Al", "P", "Al", "P", "Al", "P", "Al", "P", "In", "In", "In", "In", "P", "P", "P", "P", "Al", "P", "Al", "P", "Al", "P", "Al", "P", "In", "In", "In", "In", "P", "P", "P", "P", "Al", "P", "Al", "P", "Al", "P", "Al", "P", "P", "P", "P", "P", "In", "In", "In", "In", "Al", "Al", "Al", "P", "Al", "P", "P", "P", "P", "In", "P", "In", "P", "P", "In", "In", "Al", "Ni", "P", "Al", "P", "P", "P", "Al", "Al", "Ni", "Ni", "Ni", "Ni", "Ni", "Ni", "Ni", "Ni", "Ni", "Ni", "Ge", "Ge", "Ge", "Ge", "Ge", "Ge", "Ge", "Ge", "Ge", "Ge", "Ni", "Ni", "Ni", "Ni", "Ni", "Ni", "Ni", "Ni", "Ni", "Ni", "Ge", "Ge", "Ge", "Ge", "Ge", "Ge", "Ge", "Ge", "Ge", "Ge", "Ni", "Ni", "Ni", "Ni", "Ni", "Ni", "Ni", "Ni", "Ni", "Ni", "Ge", "Ge", "Ge", "Ge", "Ge", "Ge", "Ge", "Ge", "Ge", "Ge", "Ni", "Ni", "Ni", "Ni", "Ni", "Ni", "Ni", "Ni", "Ni", "Ni", "Ge", "Ge", "Ge", "Ge", "Ge", "Ge", "Ge", "Ge", "Ge", "Ge"], "cartesian_positions_angstrom": [[-13.891, 5.808, -18.439], [-1.029, 5.821, -18.466], [-10.743, 5.823, -18.395], [-7.482, 5.814, -18.311], [-4.307, 5.82, -18.314], [-15.492, 3.718, -18.387], [-12.336, 3.702, -18.343], [-2.715, 3.719, -18.302], [-9.082, 3.721, -18.266], [-5.849, 3.727, -18.159], [-15.47, 1.514, -17.456], [-9.13, 1.497, -17.373], [-2.609, 1.477, -17.426], [-12.348, 1.477, -17.359], [-5.923, 1.479, -17.277], [-13.935, 4.344, -16.566], [-1.082, 4.409, -16.596], [-10.763, 4.376, -16.567], [-7.455, 4.4, -16.405], [-4.193, 4.387, -16.394], [-10.765, 0.852, -15.69], [-0.888, 0.891, -15.765], [-4.17, 1.048, -15.716], [-15.578, 2.981, -15.664], [-12.321, 2.954, -15.609], [-7.673, 1.012, -15.517], [-14.009, 0.794, -15.603], [-2.534, 2.916, -15.65], [-5.823, 2.958, -15.574], [-9.198, 3.048, -15.641], [-12.349, 5.182, -14.402], [-15.625, 5.122, -14.39], [-13.986, 2.458, -14.29], [-5.937, 1.217, -14.214], [-2.305, 1.245, -14.212], [-9.548, 1.579, -14.096], [-8.719, 4.992, -14.21], [-4.113, 5.332, -13.906], [-6.096, 2.763, -12.172], [-1.97, 2.808, -12.193], [-10.09, 2.837, -11.942], [-12.024, 4.513, -12.064], [-0.032, 4.488, -12.086], [-8.07, 4.37, -12.01], [-14.048, 2.996, -11.831], [-4.049, 4.251, -11.89], [-2.033, 1.332, -10.085], [-6.042, 1.293, -10.074], [-14.064, 1.283, -10.014], [-10.04, 1.288, -9.973], [-0.057, 5.72, -10.054], [-12.036, 5.718, -10.023], [-8.031, 5.69, -10.032], [-4.029, 5.708, -10.009], [-6.022, 2.835, -8.05], [-2.016, 2.846, -8.043], [-10.032, 2.869, -7.999], [-14.062, 2.854, -8.012], [-16.063, 4.411, -8.043], [-12.052, 4.399, -8.028], [-8.021, 4.399, -8.022], [-4.021, 4.4, -8.014], [-12.035, 0.0, -6.018], [-14.041, 1.294, -6.018], [-8.024, 0.0, -6.018], [-10.03, 1.294, -6.018], [-4.012, 0.0, -6.018], [-6.018, 1.294, -6.018], [-16.047, 0.0, -6.018], [-2.006, 1.294, -6.018], [-14.041, 2.846, -4.012], [-10.03, 2.846, -4.012], [-6.018, 2.846, -4.012], [-2.006, 2.846, -4.012], [-12.035, 4.398, -4.012], [-8.024, 4.398, -4.012], [-4.012, 4.398, -4.012], [-16.047, 4.398, -4.012], [-12.035, 0.0, -2.006], [-14.041, 1.294, -2.006], [-8.024, 0.0, -2.006], [-10.03, 1.294, -2.006], [-4.012, 0.0, -2.006], [-6.018, 1.294, -2.006], [-16.047, 0.0, -2.006], [-2.006, 1.294, -2.006], [-14.041, 2.846, 0.0], [-10.03, 2.846, 0.0], [-6.018, 2.846, 0.0], [-2.006, 2.846, 0.0], [-12.035, 4.398, 0.0], [-8.024, 4.398, 0.0], [-4.012, 4.398, 0.0], [-16.047, 4.398, 0.0], [-12.035, 0.0, 2.006], [-14.041, 1.294, 2.006], [-8.024, 0.0, 2.006], [-10.03, 1.294, 2.006], [-4.012, 0.0, 2.006], [-6.018, 1.294, 2.006], [-16.047, 0.0, 2.006], [-2.006, 1.294, 2.006], [-14.041, 2.846, 4.012], [-10.03, 2.846, 4.012], [-6.018, 2.846, 4.012], [-2.006, 2.846, 4.012], [-12.035, 4.398, 4.012], [-8.024, 4.398, 4.012], [-4.012, 4.398, 4.012], [-16.047, 4.398, 4.012], [-12.035, 0.0, 6.018], [-14.041, 1.294, 6.018], [-8.024, 0.0, 6.018], [-10.03, 1.294, 6.018], [-4.012, 0.0, 6.018], [-6.018, 1.294, 6.018], [-16.047, 0.0, 6.018], [-2.006, 1.294, 6.018], [-4.014, 4.393, 8.02], [-16.054, 4.402, 8.013], [-8.042, 4.394, 8.023], [-12.056, 4.415, 8.055], [-6.021, 2.865, 7.998], [-10.058, 2.855, 8.013], [-2.012, 2.839, 8.048], [-14.051, 2.842, 8.052], [-16.072, 5.714, 10.009], [-4.022, 5.668, 10.035], [-8.022, 5.719, 10.01], [-6.021, 1.277, 9.97], [-12.092, 5.718, 10.081], [-2.049, 1.278, 10.053], [-10.051, 1.279, 10.012], [-14.062, 1.336, 10.106], [-0.128, 4.22, 11.836], [-10.051, 2.978, 11.848], [-4.064, 4.378, 12.042], [-6.066, 2.837, 11.92], [-8.002, 4.499, 12.034], [-12.049, 4.538, 12.154], [-2.122, 2.704, 12.169], [-14.092, 2.791, 12.239], [-15.94, 4.856, 14.043], [-13.407, 4.699, 14.036], [-5.397, 1.649, 14.099], [-4.676, 4.997, 14.262], [-14.336, 1.048, 14.147], [-1.818, 1.169, 14.223], [-9.742, 2.451, 14.29], [-11.178, 5.187, 14.389], [-8.119, 5.133, 14.391], [-14.63, 2.917, 15.447], [-1.668, 2.936, 15.549], [-3.539, 1.005, 15.513], [-9.71, 0.794, 15.622], [-0.094, 0.944, 15.593], [-5.048, 3.035, 15.692], [-8.06, 2.919, 15.591], [-11.385, 2.981, 15.602], [-6.525, 0.782, 15.683], [-12.863, 0.887, 15.705], [-3.296, 4.395, 16.413], [-13.054, 4.343, 16.44], [-0.127, 4.347, 16.532], [-6.588, 4.353, 16.653], [-9.731, 4.298, 16.563], [-1.779, 1.475, 17.285], [-14.549, 1.499, 17.313], [-8.141, 1.458, 17.368], [-11.347, 1.474, 17.357], [-4.956, 1.482, 17.424], [-1.762, 3.703, 18.23], [-4.895, 3.706, 18.314], [-14.574, 3.708, 18.25], [-11.403, 3.69, 18.283], [-8.185, 3.682, 18.364], [-0.145, 5.829, 18.329], [-3.32, 5.799, 18.349], [-12.975, 5.788, 18.344], [-6.57, 5.814, 18.445], [-9.764, 5.8, 18.39], [-3.298, 2.374, 19.462], [-6.544, 2.396, 19.478], [-9.81, 2.365, 19.462], [-13.005, 2.37, 19.428], [-0.137, 2.388, 19.405], [-1.714, 5.18, 20.058], [-4.913, 5.219, 20.099], [-8.195, 5.214, 20.129], [-11.401, 5.197, 20.076], [-14.585, 5.195, 20.051], [-1.677, 2.985, 21.175], [-4.92, 2.99, 21.167], [-8.2, 2.992, 21.175], [-11.423, 2.985, 21.163], [-14.603, 2.988, 21.16], [-3.278, 0.842, 21.218], [-6.559, 0.844, 21.218], [-9.822, 0.846, 21.231], [-13.01, 0.852, 21.2], [-0.125, 0.853, 21.178], [-3.296, 4.311, 22.228], [-6.564, 4.306, 22.223], [-9.824, 4.314, 22.254], [-13.011, 4.329, 22.237], [-0.105, 4.348, 22.264], [-1.681, 1.477, 22.938], [-4.93, 1.458, 22.898], [-8.202, 1.466, 22.917], [-11.421, 1.487, 22.934], [-14.59, 1.494, 22.93], [-1.699, 3.698, 23.968], [-4.931, 3.692, 23.89], [-8.196, 3.693, 23.94], [-11.442, 3.695, 23.987], [-14.559, 3.696, 24.009], [-3.306, 5.835, 23.971], [-6.57, 5.838, 23.96], [-9.823, 5.836, 23.994], [-13.008, 5.831, 24.003], [-0.095, 5.834, 24.051], [-3.34, 2.356, 25.041], [-6.542, 2.37, 25.011], [-9.812, 2.367, 25.089], [-12.991, 2.316, 25.152], [-0.122, 2.362, 25.131], [-1.738, 5.231, 25.733], [-4.943, 5.214, 25.648], [-8.188, 5.254, 25.681], [-11.42, 5.231, 25.742], [-14.538, 5.242, 25.784]]}}, {"contact_face": "(010)", "contact_strains_percent": [0.8, -1.9], "area_angstrom2": 91.3, "formula": "Al32Ge46In28Ni48P61", "electron_barrier_eV": 0.99, "hole_barrier_eV": 1.24, "interface_energy_J_per_m2": 1.19, "rough_electron_barriers_at_the_semiconductors_upper_and_lower_faces_from_the_field_in_its_middle_eV": [1.07, 0.92], "k_mesh": [6, 2, 1], "largest_force_eV_per_angstrom": 0.044, "relaxation_settled": true, "thickest_mixed_layer_angstrom": 0.0, "contact_atoms": 94, "contact_atoms_over_3.6_angstrom_from_the_semiconductors": 66, "structure_from_the_learned_potential": {"lattice_angstrom": [[0.0, 5.692, 0.0], [-16.047, 0.0, 0.0], [-7.789, 2.805, 44.064]], "species": ["Ni", "Ni", "Ge", "Ni", "Ge", "Ge", "Ni", "Ge", "Ni", "Ge", "Ge", "Ni", "Ni", "Ge", "Ni", "Ni", "Ni", "Ni", "Ge", "Ge", "Ge", "Ge", "Ni", "P", "P", "P", "Al", "P", "Al", "Al", "P", "Al", "In", "In", "P", "In", "P", "P", "In", "P", "P", "P", "P", "Al", "Al", "P", "Al", "Al", "In", "In", "In", "In", "P", "P", "P", "P", "Al", "P", "Al", "P", "Al", "P", "Al", "P", "In", "In", "In", "In", "P", "P", "P", "P", "Al", "P", "Al", "P", "Al", "P", "Al", "P", "In", "In", "In", "In", "P", "P", "P", "P", "Al", "P", "Al", "P", "Al", "P", "Al", "P", "In", "In", "In", "In", "P", "P", "P", "P", "Al", "P", "Al", "P", "Al", "P", "Al", "P", "P", "P", "P", "P", "In", "In", "In", "In", "Al", "Al", "Al", "P", "Al", "P", "P", "P", "P", "P", "In", "P", "In", "P", "In", "In", "Al", "P", "Al", "Al", "Al", "P", "P", "P", "Ni", "Ge", "Ge", "Ge", "Ge", "Ni", "Ge", "Ni", "Ni", "Ni", "Ni", "Ni", "Ge", "Ge", "Ge", "Ni", "Ge", "Ni", "Ge", "Ge", "Ni", "Ni", "Ni", "Ni", "Ni", "Ni", "Ni", "Ni", "Ni", "Ge", "Ge", "Ge", "Ge", "Ge", "Ge", "Ni", "Ni", "Ni", "Ge", "Ge", "Ge", "Ge", "Ge", "Ge", "Ni", "Ni", "Ni", "Ni", "Ni", "Ni", "Ni", "Ni", "Ni", "Ge", "Ge", "Ge", "Ge", "Ge", "Ge", "Ni", "Ni", "Ni", "Ge", "Ge", "Ge", "Ge", "Ge", "Ge", "Ni", "Ni", "Ni"], "cartesian_positions_angstrom": [[-15.448, 5.118, -17.908], [-12.766, 4.394, -17.832], [-9.14, 2.866, -17.819], [-4.774, 5.151, -17.827], [-0.985, 1.044, -17.735], [-6.474, 1.013, -17.766], [-7.405, 4.395, -17.806], [-11.927, 0.953, -17.704], [-10.176, 5.104, -17.751], [-3.84, 2.9, -17.662], [-14.554, 2.894, -17.7], [-2.079, 4.536, -17.639], [-2.062, 2.401, -16.224], [-8.514, 5.658, -16.195], [-12.98, 2.297, -16.131], [-10.243, 1.593, -16.144], [-7.558, 2.276, -16.033], [-4.942, 1.602, -16.014], [-5.812, 3.87, -16.018], [-0.354, 4.044, -16.01], [-3.05, 5.833, -15.912], [-11.354, 3.975, -15.908], [-15.6, 1.777, -15.826], [-9.278, 3.07, -14.842], [-1.477, 1.408, -14.399], [-13.891, 1.338, -14.356], [-4.812, 5.308, -14.227], [-6.317, 1.467, -14.181], [-15.79, 5.544, -14.112], [-11.984, 5.637, -14.094], [-10.031, 1.279, -13.734], [-8.082, 5.596, -13.756], [-1.969, 2.857, -12.296], [-14.006, 2.77, -12.187], [-4.022, 4.401, -12.147], [-5.99, 2.796, -12.043], [-15.981, 4.384, -12.058], [-12.084, 4.448, -11.999], [-10.103, 2.929, -11.777], [-7.991, 4.326, -11.802], [-2.0, 1.322, -10.193], [-14.055, 1.316, -10.08], [-5.972, 1.267, -10.026], [-3.975, 5.669, -10.092], [0.003, 5.695, -10.064], [-10.045, 1.244, -9.912], [-12.084, 5.694, -9.979], [-7.994, 5.71, -9.908], [-1.998, 2.802, -8.085], [-14.075, 2.841, -8.04], [-5.968, 2.845, -8.025], [-10.043, 2.87, -7.972], [-3.973, 4.406, -8.056], [-0.021, 4.411, -8.047], [-12.064, 4.386, -8.003], [-8.001, 4.367, -7.971], [-12.035, 0.0, -6.018], [-14.041, 1.294, -6.018], [-8.024, 0.0, -6.018], [-10.03, 1.294, -6.018], [-4.012, 0.0, -6.018], [-6.018, 1.294, -6.018], [-16.047, 0.0, -6.018], [-2.006, 1.294, -6.018], [-14.041, 2.846, -4.012], [-10.03, 2.846, -4.012], [-6.018, 2.846, -4.012], [-2.006, 2.846, -4.012], [-12.035, 4.398, -4.012], [-8.024, 4.398, -4.012], [-4.012, 4.398, -4.012], [-16.047, 4.398, -4.012], [-12.035, 0.0, -2.006], [-14.041, 1.294, -2.006], [-8.024, 0.0, -2.006], [-10.03, 1.294, -2.006], [-4.012, 0.0, -2.006], [-6.018, 1.294, -2.006], [-16.047, 0.0, -2.006], [-2.006, 1.294, -2.006], [-14.041, 2.846, 0.0], [-10.03, 2.846, 0.0], [-6.018, 2.846, 0.0], [-2.006, 2.846, 0.0], [-12.035, 4.398, 0.0], [-8.024, 4.398, 0.0], [-4.012, 4.398, 0.0], [-16.047, 4.398, 0.0], [-12.035, 0.0, 2.006], [-14.041, 1.294, 2.006], [-8.024, 0.0, 2.006], [-10.03, 1.294, 2.006], [-4.012, 0.0, 2.006], [-6.018, 1.294, 2.006], [-16.047, 0.0, 2.006], [-2.006, 1.294, 2.006], [-14.041, 2.846, 4.012], [-10.03, 2.846, 4.012], [-6.018, 2.846, 4.012], [-2.006, 2.846, 4.012], [-12.035, 4.398, 4.012], [-8.024, 4.398, 4.012], [-4.012, 4.398, 4.012], [-16.047, 4.398, 4.012], [-12.035, 0.0, 6.018], [-14.041, 1.294, 6.018], [-8.024, 0.0, 6.018], [-10.03, 1.294, 6.018], [-4.012, 0.0, 6.018], [-6.018, 1.294, 6.018], [-16.047, 0.0, 6.018], [-2.006, 1.294, 6.018], [-12.047, 4.369, 7.975], [-8.011, 4.381, 7.994], [-3.992, 4.398, 8.032], [-0.033, 4.399, 8.05], [-10.021, 2.842, 8.014], [-14.078, 2.844, 8.028], [-5.999, 2.84, 8.045], [-2.014, 2.8, 8.081], [-12.037, 5.706, 9.92], [-7.998, 5.68, 9.974], [-4.021, 5.672, 10.045], [-10.014, 1.271, 10.001], [-0.034, 5.671, 10.074], [-14.074, 1.256, 10.02], [-6.007, 1.281, 10.053], [-2.016, 1.305, 10.171], [-12.062, 4.328, 11.82], [-7.957, 4.383, 11.946], [-9.977, 2.908, 11.954], [-4.092, 4.329, 12.015], [-14.081, 2.819, 12.011], [-0.013, 4.397, 12.117], [-6.071, 2.701, 12.175], [-2.05, 2.829, 12.273], [-11.956, 5.738, 13.664], [-10.017, 1.344, 13.901], [-8.199, 5.556, 14.0], [-4.306, 5.488, 14.056], [-15.248, 5.296, 14.185], [-13.781, 1.484, 14.148], [-6.222, 1.221, 14.308], [-2.574, 1.359, 14.351], [-4.494, 1.736, 15.751], [-1.011, 5.78, 15.842], [-8.736, 3.87, 15.864], [-14.24, 3.813, 15.924], [-3.687, 3.997, 15.953], [-15.183, 1.55, 15.954], [-11.481, 5.588, 16.051], [-12.574, 2.153, 16.015], [-9.798, 1.656, 16.064], [-7.094, 2.241, 16.064], [-1.983, 2.358, 16.169], [-1.964, 4.492, 17.579], [-5.536, 2.856, 17.629], [-0.197, 2.864, 17.594], [-8.17, 0.896, 17.611], [-9.911, 5.038, 17.672], [-10.969, 2.824, 17.645], [-12.681, 4.359, 17.703], [-3.06, 1.0, 17.672], [-13.613, 0.934, 17.685], [-15.328, 5.102, 17.751], [-7.313, 4.356, 17.75], [-4.643, 5.077, 17.847], [-9.863, 1.553, 19.332], [-15.25, 1.575, 19.397], [-4.573, 1.586, 19.436], [-12.572, 2.222, 19.412], [-1.851, 2.245, 19.308], [-7.203, 2.209, 19.399], [-11.57, 5.653, 19.384], [-0.91, 5.672, 19.381], [-6.274, 5.663, 19.423], [-8.899, 3.799, 19.418], [-14.274, 3.81, 19.426], [-3.523, 3.818, 19.426], [-7.309, 4.414, 21.157], [-12.621, 4.407, 21.129], [-1.929, 4.422, 21.136], [-10.933, 2.804, 21.095], [-0.27, 2.808, 21.114], [-5.622, 2.837, 21.14], [-8.286, 0.994, 21.122], [-13.62, 0.968, 21.128], [-2.899, 1.0, 21.097], [-9.96, 5.075, 21.117], [-15.322, 5.082, 21.124], [-4.603, 5.094, 21.11], [-9.899, 1.581, 22.846], [-15.242, 1.559, 22.842], [-4.534, 1.565, 22.819], [-12.542, 2.235, 22.849], [-1.875, 2.232, 22.858], [-7.238, 2.245, 22.873], [-11.551, 5.652, 22.866], [-0.892, 5.663, 22.864], [-6.225, 5.682, 22.845], [-8.937, 3.85, 22.888], [-14.242, 3.812, 22.84], [-3.568, 3.831, 22.848], [-7.261, 4.429, 24.555], [-12.617, 4.423, 24.585], [-1.974, 4.381, 24.588], [-10.919, 2.819, 24.611], [-0.251, 2.817, 24.576], [-5.565, 2.807, 24.568], [-8.314, 0.975, 24.571], [-13.59, 0.966, 24.547], [-2.938, 0.957, 24.559], [-9.98, 5.086, 24.685], [-15.291, 5.071, 24.542], [-4.632, 5.057, 24.584]]}, "structure_relaxed_in_r2scan": {"lattice_angstrom": [[0.0, 5.692, 0.0], [-16.047, 0.0, 0.0], [-7.806, 2.807, 44.061]], "species": ["Ni", "Ni", "Ge", "Ni", "Ge", "Ge", "Ni", "Ge", "Ni", "Ge", "Ge", "Ni", "Ni", "Ge", "Ni", "Ni", "Ni", "Ni", "Ge", "Ge", "Ge", "Ge", "Ni", "P", "P", "P", "Al", "P", "Al", "Al", "P", "Al", "In", "In", "P", "In", "P", "P", "In", "P", "P", "P", "P", "Al", "Al", "P", "Al", "Al", "In", "In", "In", "In", "P", "P", "P", "P", "Al", "P", "Al", "P", "Al", "P", "Al", "P", "In", "In", "In", "In", "P", "P", "P", "P", "Al", "P", "Al", "P", "Al", "P", "Al", "P", "In", "In", "In", "In", "P", "P", "P", "P", "Al", "P", "Al", "P", "Al", "P", "Al", "P", "In", "In", "In", "In", "P", "P", "P", "P", "Al", "P", "Al", "P", "Al", "P", "Al", "P", "P", "P", "P", "P", "In", "In", "In", "In", "Al", "Al", "Al", "P", "Al", "P", "P", "P", "P", "P", "In", "P", "In", "P", "In", "In", "Al", "P", "Al", "Al", "Al", "P", "P", "P", "Ni", "Ge", "Ge", "Ge", "Ge", "Ni", "Ge", "Ni", "Ni", "Ni", "Ni", "Ni", "Ge", "Ge", "Ge", "Ni", "Ge", "Ni", "Ge", "Ge", "Ni", "Ni", "Ni", "Ni", "Ni", "Ni", "Ni", "Ni", "Ni", "Ge", "Ge", "Ge", "Ge", "Ge", "Ge", "Ni", "Ni", "Ni", "Ge", "Ge", "Ge", "Ge", "Ge", "Ge", "Ni", "Ni", "Ni", "Ni", "Ni", "Ni", "Ni", "Ni", "Ni", "Ge", "Ge", "Ge", "Ge", "Ge", "Ge", "Ni", "Ni", "Ni", "Ge", "Ge", "Ge", "Ge", "Ge", "Ge", "Ni", "Ni", "Ni"], "cartesian_positions_angstrom": [[-15.448, 5.12, -17.93], [-12.791, 4.403, -17.84], [-9.118, 2.884, -17.815], [-4.759, 5.149, -17.795], [-0.973, 1.062, -17.747], [-6.447, 1.014, -17.772], [-7.374, 4.41, -17.792], [-11.962, 0.957, -17.688], [-10.186, 5.107, -17.72], [-3.837, 2.911, -17.653], [-14.568, 2.904, -17.719], [-2.079, 4.528, -17.634], [-2.052, 2.396, -16.207], [-8.497, 5.672, -16.196], [-13.021, 2.315, -16.115], [-10.238, 1.604, -16.177], [-7.513, 2.259, -16.034], [-4.928, 1.597, -15.982], [-5.812, 3.865, -15.988], [-0.369, 4.056, -16.031], [-3.026, 5.85, -15.933], [-11.366, 3.945, -15.936], [-15.587, 1.818, -15.796], [-9.25, 3.035, -14.865], [-1.457, 1.403, -14.388], [-13.871, 1.301, -14.334], [-4.789, 5.305, -14.233], [-6.301, 1.467, -14.168], [-15.782, 5.534, -14.103], [-11.983, 5.583, -14.072], [-10.068, 1.275, -13.741], [-8.094, 5.642, -13.753], [-1.978, 2.856, -12.303], [-14.006, 2.739, -12.181], [-4.021, 4.419, -12.142], [-5.987, 2.816, -12.04], [-15.978, 4.36, -12.064], [-12.1, 4.423, -11.977], [-10.116, 2.919, -11.784], [-8.008, 4.324, -11.828], [-2.002, 1.328, -10.192], [-14.065, 1.308, -10.066], [-5.985, 1.277, -10.033], [-3.982, 5.681, -10.088], [-0.004, 5.686, -10.072], [-10.048, 1.246, -9.917], [-12.089, 5.69, -9.974], [-8.001, 5.706, -9.928], [-2.001, 2.804, -8.089], [-14.079, 2.843, -8.041], [-5.975, 2.846, -8.03], [-10.041, 2.868, -7.979], [-3.979, 4.405, -8.055], [-0.026, 4.409, -8.044], [-12.065, 4.38, -7.996], [-8.004, 4.37, -7.976], [-12.035, 0.0, -6.018], [-14.041, 1.294, -6.018], [-8.024, 0.0, -6.018], [-10.03, 1.294, -6.018], [-4.012, 0.0, -6.018], [-6.018, 1.294, -6.018], [-16.047, 0.0, -6.018], [-2.006, 1.294, -6.018], [-14.041, 2.846, -4.012], [-10.03, 2.846, -4.012], [-6.018, 2.846, -4.012], [-2.006, 2.846, -4.012], [-12.035, 4.398, -4.012], [-8.024, 4.398, -4.012], [-4.012, 4.398, -4.012], [-16.047, 4.398, -4.012], [-12.035, 0.0, -2.006], [-14.041, 1.294, -2.006], [-8.024, 0.0, -2.006], [-10.03, 1.294, -2.006], [-4.012, 0.0, -2.006], [-6.018, 1.294, -2.006], [-16.047, 0.0, -2.006], [-2.006, 1.294, -2.006], [-14.041, 2.846, 0.0], [-10.03, 2.846, 0.0], [-6.018, 2.846, 0.0], [-2.006, 2.846, 0.0], [-12.035, 4.398, 0.0], [-8.024, 4.398, 0.0], [-4.012, 4.398, 0.0], [-16.047, 4.398, 0.0], [-12.035, 0.0, 2.006], [-14.041, 1.294, 2.006], [-8.024, 0.0, 2.006], [-10.03, 1.294, 2.006], [-4.012, 0.0, 2.006], [-6.018, 1.294, 2.006], [-16.047, 0.0, 2.006], [-2.006, 1.294, 2.006], [-14.041, 2.846, 4.012], [-10.03, 2.846, 4.012], [-6.018, 2.846, 4.012], [-2.006, 2.846, 4.012], [-12.035, 4.398, 4.012], [-8.024, 4.398, 4.012], [-4.012, 4.398, 4.012], [-16.047, 4.398, 4.012], [-12.035, 0.0, 6.018], [-14.041, 1.294, 6.018], [-8.024, 0.0, 6.018], [-10.03, 1.294, 6.018], [-4.012, 0.0, 6.018], [-6.018, 1.294, 6.018], [-16.047, 0.0, 6.018], [-2.006, 1.294, 6.018], [-12.047, 4.366, 7.972], [-8.009, 4.373, 7.985], [-3.991, 4.396, 8.032], [-0.031, 4.395, 8.047], [-10.022, 2.842, 8.017], [-14.074, 2.843, 8.034], [-5.994, 2.839, 8.046], [-2.014, 2.801, 8.085], [-12.034, 5.694, 9.931], [-7.998, 5.678, 9.964], [-4.018, 5.664, 10.058], [-10.016, 1.267, 9.993], [-0.027, 5.675, 10.072], [-14.065, 1.261, 10.028], [-6.004, 1.277, 10.05], [-2.015, 1.305, 10.173], [-12.052, 4.317, 11.829], [-7.958, 4.369, 11.924], [-9.97, 2.885, 11.954], [-4.097, 4.305, 12.033], [-14.077, 2.824, 12.016], [-0.008, 4.41, 12.122], [-6.08, 2.684, 12.175], [-2.034, 2.829, 12.276], [-11.936, 5.72, 13.677], [-9.994, 1.331, 13.904], [-8.194, 5.519, 13.978], [-4.317, 5.486, 14.054], [-15.247, 5.28, 14.192], [-13.778, 1.471, 14.151], [-6.242, 1.2, 14.299], [-2.571, 1.342, 14.345], [-4.488, 1.777, 15.73], [-1.031, 5.794, 15.888], [-8.758, 3.859, 15.883], [-14.252, 3.786, 15.905], [-3.67, 4.015, 15.982], [-15.216, 1.548, 15.914], [-11.459, 5.603, 16.052], [-12.595, 2.151, 16.014], [-9.79, 1.669, 16.084], [-7.051, 2.28, 16.059], [-1.987, 2.358, 16.149], [-1.957, 4.477, 17.587], [-5.521, 2.879, 17.654], [-0.189, 2.872, 17.59], [-8.153, 0.925, 17.604], [-9.894, 5.056, 17.669], [-10.971, 2.856, 17.642], [-12.709, 4.369, 17.678], [-3.055, 1.023, 17.694], [-13.617, 0.928, 17.679], [-15.336, 5.106, 17.717], [-7.292, 4.383, 17.733], [-4.628, 5.082, 17.876], [-9.874, 1.565, 19.322], [-15.248, 1.586, 19.389], [-4.576, 1.589, 19.45], [-12.585, 2.227, 19.405], [-1.84, 2.243, 19.337], [-7.211, 2.219, 19.415], [-11.576, 5.652, 19.364], [-0.894, 5.669, 19.378], [-6.29, 5.681, 19.425], [-8.896, 3.813, 19.397], [-14.287, 3.823, 19.418], [-3.516, 3.817, 19.44], [-7.318, 4.428, 21.167], [-12.626, 4.418, 21.128], [-1.92, 4.421, 21.145], [-10.941, 2.81, 21.075], [-0.253, 2.81, 21.125], [-5.625, 2.852, 21.142], [-8.301, 0.991, 21.117], [-13.628, 0.97, 21.123], [-2.88, 0.992, 21.102], [-9.975, 5.07, 21.114], [-15.324, 5.08, 21.141], [-4.599, 5.105, 21.115], [-9.912, 1.588, 22.836], [-15.248, 1.566, 22.855], [-4.531, 1.577, 22.808], [-12.542, 2.232, 22.832], [-1.866, 2.217, 22.872], [-7.247, 2.256, 22.868], [-11.566, 5.659, 22.858], [-0.89, 5.656, 22.886], [-6.229, 5.699, 22.837], [-8.96, 3.844, 22.882], [-14.242, 3.811, 22.846], [-3.559, 3.824, 22.848], [-7.272, 4.437, 24.535], [-12.619, 4.434, 24.589], [-1.992, 4.389, 24.627], [-10.934, 2.817, 24.617], [-0.253, 2.827, 24.59], [-5.564, 2.832, 24.554], [-8.328, 0.982, 24.559], [-13.574, 0.979, 24.552], [-2.951, 0.966, 24.578], [-9.993, 5.086, 24.665], [-15.283, 5.079, 24.546], [-4.635, 5.061, 24.554]]}}], "notes_on_the_results": {"notes": ["the chemical potentials given are in the middle of the range that the two crystals allow; the search could add or remove atoms at those, as if from a reservoir, and the interface energy includes what that gained; had the two crystals been their only source, with pure elements left over, the same cells would give about 1.6 J/m², or less if those elements reacted in turn"]}, "run_times": ["structure search with the learned potential PET-MAD, 7 runs (158 to 285 atoms): 609 to 1,466 s each on 16 vCPUs (AMD EPYC, Intel Xeon).", "r²SCAN relaxation in our DFT code, 3 runs (231 to 285 atoms): 358 to 493 s each on 60 vCPUs (AMD EPYC).", "r²SCAN single point in our DFT code (251 atoms): 935 s on 60 vCPUs (AMD EPYC).", "r²SCAN single point in our DFT code, 3 runs (215 to 285 atoms): 201 to 359 s each on 60 vCPUs (AMD EPYC, Intel Xeon).", "r²SCAN relaxation in our DFT code (215 atoms): 352 s on 16 vCPUs (AMD EPYC)."]}